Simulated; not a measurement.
{"material": "Pt in Ag at 450 K", "family": "solutes at the grain boundaries of a chip's metals", "design": {"metal": "Ag", "solute": "Pt", "kelvin": 450}, "subject": "A solute's segregation to high-angle grain boundaries of a metal", "method": "The DFT code: r²SCAN with PAW at 420 eV and Gaussian smearing of 0.2 eV, extrapolated to none, with spin where the host is Ni, and a starting spin on solutes that may keep one. One solute lies in a cube of 108 atoms, or at one of three high-angle boundaries in a periodic bicrystal of 88 to 100. The learned potential PET-OMat (or PET-MAD, for O and F in Ni) picks up to four sites at each, and DFT relaxes them. The boundaries' widths, the harmonic vibrations and the thermal expansion come from such a potential. White and Coghlan's isotherm combines the sites. Each energy is corrected, from DFT's stress, for the strain that the cell would release if the grain could swell or the boundary widen. The boundary's stiffness is the potential's.", "check_against_measurements": {"summary": "Fourteen pairs, eleven in Cu or Ni and one each in Al, Pt and Nb, were compared with tracer diffusion, Auger spectra, microanalysis and boundary energies (among them Divinski and co-workers' on Ag, Bi, Ge and Ni in Cu), whose methods can differ by 0.3 eV, and by 0.9 for Fe in Cu. The change between two solutes, which was tested only in Cu and Ni, was 0.28 eV off, against 0.46 for predicting no change (in Cu alone, 0.27 against 0.34), with 17 of 18 large changes in the right direction, and our values were on average 0.2 eV too strong, and up to 0.5, or 0.7 for Co in Nb, a metal that isn't offered because one of our boundaries in it is unsound. The measured values were about 0.6 of ours, so the error grows with the strength, and none stronger than −1.1 eV was checked outside Fe. In Fe, which isn't offered, ten pairs did worse than predicting no change (0.55 against 0.35). Six more pairs, whose measurements are probably only bounds, came out 0.2 to 0.7 eV stronger than those, and nothing checks a solute in Ag, the deepest site or the added volume. The clean boundaries' energies, which the reports print, failed a check against hot metals (0.92 J/m² in Cu, against 0.63).", "properties": {"free energy of segregation to the boundaries": {"bar": "missed, with an error in a change of 0.28 eV on the fourteen pairs that we picked after seeing the measurements and before calculating, which is just at the bar and beats the 0.46 of predicting no change, and of 0.47 eV, with 12 of 18 large changes in the right direction, under the rules as first written, where predicting no change gives 0.39", "least_change_taken_as_resolved": "0.55 eV"}}, "failed": {"a clean boundary's energy": "an error in a change of 0.60 in the logarithm, against a bar of 0.30 and 0.50 for predicting no change"}}, "limits": "Three ordered boundaries stand for a polycrystal's. The sites fill independently, so solutes neither attract nor repel one another, beyond their own images 7 to 10 Å away. Whether the solute would dissolve or precipitate isn't tested. A site is set aside if the boundary rebuilds around it and stays so without the solute. In the small cell one grain can slide about 1 Å towards a solute. Such sites are kept, and their number is rough. A solute with no preference comes out near −0.05 eV, since the sites that are counted can make several monolayers. A solute with spin starts from one state in each cell, and no lower one is sought. In test cells of non-magnetic metals, of which only Cu's had a grain boundary, other starts lowered none by more than 0.13 eV, except Co in Au (0.7 eV).", "values": [{"property": "volume that one dissolved atom adds", "value": -2.991, "unit": "Å³"}, {"property": "free energy of segregation to the boundaries", "value": -0.021, "unit": "eV"}, {"property": "segregation energy at the deepest site that was calculated", "value": -0.03, "unit": "eV"}], "free_energy_of_segregation_eV_by_kelvin": {"400": -0.019, "500": -0.024, "600": -0.03, "700": -0.037, "800": -0.046, "900": -0.058}, "report": "Ag is fcc here, with a = 4.105 Å and a bulk modulus of 102 GPa.\nIn the grain, Pt (in place of one Ag, 12 neighbours at 2.88 Å and the next at 4.12) changes the volume by -2.99 Å³, or -17% of one Ag atom's. The learned potential PET-OMat relaxed that cell, and r²SCAN's forces on it were too small to ask for a further step.\nThe energy to move one Pt from the grain to each site, without vibrations, so that a negative one attracts it. The learned potential PET-OMat picked and first relaxed these sites, and r²SCAN in the DFT code relaxed them further wherever its forces asked for that. A site's number names a place in that clean boundary, and is the same for every solute in this metal. Its count can take in other sites that are nearly alike.\n  Σ5(210) tilt, clean 0.58 J/m² at 0 K:\n    -0.01 eV, counted as 10.6 sites/nm² (in place of one Ag, 0.0 Å from site 5, with like sites only 2.87 Å apart, 12 neighbours at 2.75–2.96 Å and the next at 4.06)\n    +0.05 eV, counted as 10.6 sites/nm² (in place of one Ag, 0.0 Å from site 4, 12 neighbours at 2.78–3.03 Å and the next at 4.02)\n    +0.09 eV, counted as 10.6 sites/nm² (in place of one Ag, 0.1 Å from site 1, with like sites only 2.62 Å apart, 10 neighbours at 2.61–3.08 Å and the next at 3.90)\n    +0.16 eV, counted as 5.3 sites/nm² (interstitial, 11 neighbours at 2.62–3.33 Å and the next at 4.11)\n  Σ9(221) tilt, clean 0.45 J/m² at 0 K:\n    -0.03 eV, counted as 11.9 sites/nm² (in place of one Ag, 0.0 Å from site 8, with like sites only 2.90 Å apart, 12 neighbours at 2.80–2.89 Å and the next at 4.06)\n    +0.01 eV, counted as 7.9 sites/nm² (in place of one Ag, 0.0 Å from site 1, with like sites only 2.90 Å apart, 10 neighbours at 2.70–2.89 Å and the next at 4.01)\n    +0.02 eV, counted as 7.9 sites/nm² (in place of one Ag, 0.1 Å from site 7, with like sites only 2.90 Å apart, 11 neighbours at 2.82–2.90 Å and the next at 4.06)\n  Σ5(100) twist, clean 0.47 J/m² at 0 K:\n    +0.00 eV, counted as 19.0 sites/nm² (in place of one Ag, 0.0 Å from site 4, 12 neighbours at 2.84–2.90 Å and the next at 4.07)\n    +0.02 eV, counted as 4.7 sites/nm² (in place of one Ag, 0.0 Å from site 3, with like sites only 2.85 Å apart, 12 neighbours at 2.82–2.99 Å and the next at 4.06)\n    +0.09 eV, counted as 19.0 sites/nm² (in place of one Ag, 0.1 Å from site 1, with like sites only 2.71 Å apart, 10 neighbours at 2.68–2.96 Å and the next at 3.84)\n    +0.53 eV, counted as 4.7 sites/nm² (interstitial, with the grains slid, 9 neighbours at 2.63–2.85 Å and the next at 3.34)\nTo the three boundaries together, at 450 K and a quarter of a monolayer, the free energy of segregation is -0.02 eV. It would be -0.03 without the vibrations and thermal expansion, which are the learned potential's, on the structures that it relaxed.", "cells": [{"cell": "clean grain", "dft_version": "0.2.0", "k_mesh": [6, 6, 6], "energy_eV": -821225.5032094361, "stress_GPa": [[0.0319, -0.0, 0.0], [-0.0, 0.0319, -0.0], [0.0, -0.0, 0.0319]], "total_site_moment_bohr_magnetons": 0.0, "start_made_by": "the ideal lattice", "start_angstrom": {"symbols": ["Ag", "Ag", "Ag", "Ag", "Ag", "Ag", "Ag", "Ag", "Ag", "Ag", "Ag", "Ag", "Ag", "Ag", "Ag", "Ag", "Ag", "Ag", "Ag", "Ag", "Ag", "Ag", "Ag", "Ag", "Ag", "Ag", "Ag", "Ag", "Ag", "Ag", "Ag", "Ag", "Ag", "Ag", "Ag", "Ag", "Ag", "Ag", "Ag", "Ag", "Ag", "Ag", "Ag", "Ag", "Ag", "Ag", "Ag", "Ag", "Ag", "Ag", "Ag", "Ag", "Ag", "Ag", "Ag", "Ag", "Ag", "Ag", "Ag", "Ag", "Ag", "Ag", "Ag", "Ag", "Ag", "Ag", "Ag", "Ag", "Ag", "Ag", "Ag", "Ag", "Ag", "Ag", "Ag", "Ag", "Ag", "Ag", "Ag", "Ag", "Ag", "Ag", "Ag", "Ag", "Ag", "Ag", "Ag", "Ag", "Ag", "Ag", "Ag", "Ag", "Ag", "Ag", "Ag", "Ag", "Ag", "Ag", "Ag", "Ag", "Ag", "Ag", "Ag", "Ag", "Ag", "Ag", "Ag", "Ag"], "cell": [[12.3144, 0.0, 0.0], [0.0, 12.3144, 0.0], [0.0, 0.0, 12.3144]], "positions": [[0.0, 0.0, 0.0], [0.0, 2.0524, 2.0524], [2.0524, 0.0, 2.0524], [2.0524, 2.0524, 0.0], [0.0, 0.0, 4.1048], [0.0, 2.0524, 6.1572], [2.0524, 0.0, 6.1572], [2.0524, 2.0524, 4.1048], [0.0, 0.0, 8.2096], [0.0, 2.0524, 10.262], [2.0524, 0.0, 10.262], [2.0524, 2.0524, 8.2096], [0.0, 4.1048, 0.0], [0.0, 6.1572, 2.0524], [2.0524, 4.1048, 2.0524], [2.0524, 6.1572, 0.0], [0.0, 4.1048, 4.1048], [0.0, 6.1572, 6.1572], [2.0524, 4.1048, 6.1572], [2.0524, 6.1572, 4.1048], [0.0, 4.1048, 8.2096], [0.0, 6.1572, 10.262], [2.0524, 4.1048, 10.262], [2.0524, 6.1572, 8.2096], [0.0, 8.2096, 0.0], [0.0, 10.262, 2.0524], [2.0524, 8.2096, 2.0524], [2.0524, 10.262, 0.0], [0.0, 8.2096, 4.1048], [0.0, 10.262, 6.1572], [2.0524, 8.2096, 6.1572], [2.0524, 10.262, 4.1048], [0.0, 8.2096, 8.2096], [0.0, 10.262, 10.262], [2.0524, 8.2096, 10.262], [2.0524, 10.262, 8.2096], [4.1048, 0.0, 0.0], [4.1048, 2.0524, 2.0524], [6.1572, 0.0, 2.0524], [6.1572, 2.0524, 0.0], [4.1048, 0.0, 4.1048], [4.1048, 2.0524, 6.1572], [6.1572, 0.0, 6.1572], [6.1572, 2.0524, 4.1048], [4.1048, 0.0, 8.2096], [4.1048, 2.0524, 10.262], [6.1572, 0.0, 10.262], [6.1572, 2.0524, 8.2096], [4.1048, 4.1048, 0.0], [4.1048, 6.1572, 2.0524], [6.1572, 4.1048, 2.0524], [6.1572, 6.1572, 0.0], [4.1048, 4.1048, 4.1048], [4.1048, 6.1572, 6.1572], [6.1572, 4.1048, 6.1572], [6.1572, 6.1572, 4.1048], [4.1048, 4.1048, 8.2096], [4.1048, 6.1572, 10.262], [6.1572, 4.1048, 10.262], [6.1572, 6.1572, 8.2096], [4.1048, 8.2096, 0.0], [4.1048, 10.262, 2.0524], [6.1572, 8.2096, 2.0524], [6.1572, 10.262, 0.0], [4.1048, 8.2096, 4.1048], [4.1048, 10.262, 6.1572], [6.1572, 8.2096, 6.1572], [6.1572, 10.262, 4.1048], [4.1048, 8.2096, 8.2096], [4.1048, 10.262, 10.262], [6.1572, 8.2096, 10.262], [6.1572, 10.262, 8.2096], [8.2096, 0.0, 0.0], [8.2096, 2.0524, 2.0524], [10.262, 0.0, 2.0524], [10.262, 2.0524, 0.0], [8.2096, 0.0, 4.1048], [8.2096, 2.0524, 6.1572], [10.262, 0.0, 6.1572], [10.262, 2.0524, 4.1048], [8.2096, 0.0, 8.2096], [8.2096, 2.0524, 10.262], [10.262, 0.0, 10.262], [10.262, 2.0524, 8.2096], [8.2096, 4.1048, 0.0], [8.2096, 6.1572, 2.0524], [10.262, 4.1048, 2.0524], [10.262, 6.1572, 0.0], [8.2096, 4.1048, 4.1048], [8.2096, 6.1572, 6.1572], [10.262, 4.1048, 6.1572], [10.262, 6.1572, 4.1048], [8.2096, 4.1048, 8.2096], [8.2096, 6.1572, 10.262], [10.262, 4.1048, 10.262], [10.262, 6.1572, 8.2096], [8.2096, 8.2096, 0.0], [8.2096, 10.262, 2.0524], [10.262, 8.2096, 2.0524], [10.262, 10.262, 0.0], [8.2096, 8.2096, 4.1048], [8.2096, 10.262, 6.1572], [10.262, 8.2096, 6.1572], [10.262, 10.262, 4.1048], [8.2096, 8.2096, 8.2096], [8.2096, 10.262, 10.262], [10.262, 8.2096, 10.262], [10.262, 10.262, 8.2096]]}, "relaxed_by_dft_angstrom": {"symbols": ["Ag", "Ag", "Ag", "Ag", "Ag", "Ag", "Ag", "Ag", "Ag", "Ag", "Ag", "Ag", "Ag", "Ag", "Ag", "Ag", "Ag", "Ag", "Ag", "Ag", "Ag", "Ag", "Ag", "Ag", "Ag", "Ag", "Ag", "Ag", "Ag", "Ag", "Ag", "Ag", "Ag", "Ag", "Ag", "Ag", "Ag", "Ag", "Ag", "Ag", "Ag", "Ag", "Ag", "Ag", "Ag", "Ag", "Ag", "Ag", "Ag", "Ag", "Ag", "Ag", "Ag", "Ag", "Ag", "Ag", "Ag", "Ag", "Ag", "Ag", "Ag", "Ag", "Ag", "Ag", "Ag", "Ag", "Ag", "Ag", "Ag", "Ag", "Ag", "Ag", "Ag", "Ag", "Ag", "Ag", "Ag", "Ag", "Ag", "Ag", "Ag", "Ag", "Ag", "Ag", "Ag", "Ag", "Ag", "Ag", "Ag", "Ag", "Ag", "Ag", "Ag", "Ag", "Ag", "Ag", "Ag", "Ag", "Ag", "Ag", "Ag", "Ag", "Ag", "Ag", "Ag", "Ag", "Ag", "Ag"], "cell": [[12.3144, 0.0, 0.0], [0.0, 12.3144, 0.0], [0.0, 0.0, 12.3144]], "positions": [[0.0, 0.0, 0.0], [0.0, 2.0524, 2.0524], [2.0524, 0.0, 2.0524], [2.0524, 2.0524, 0.0], [0.0, 0.0, 4.1048], [0.0, 2.0524, 6.1572], [2.0524, 0.0, 6.1572], [2.0524, 2.0524, 4.1048], [0.0, 0.0, 8.2096], [0.0, 2.0524, 10.262], [2.0524, 0.0, 10.262], [2.0524, 2.0524, 8.2096], [0.0, 4.1048, 0.0], [0.0, 6.1572, 2.0524], [2.0524, 4.1048, 2.0524], [2.0524, 6.1572, 0.0], [0.0, 4.1048, 4.1048], [0.0, 6.1572, 6.1572], [2.0524, 4.1048, 6.1572], [2.0524, 6.1572, 4.1048], [0.0, 4.1048, 8.2096], [0.0, 6.1572, 10.262], [2.0524, 4.1048, 10.262], [2.0524, 6.1572, 8.2096], [0.0, 8.2096, 0.0], [0.0, 10.262, 2.0524], [2.0524, 8.2096, 2.0524], [2.0524, 10.262, 0.0], [0.0, 8.2096, 4.1048], [0.0, 10.262, 6.1572], [2.0524, 8.2096, 6.1572], [2.0524, 10.262, 4.1048], [0.0, 8.2096, 8.2096], [0.0, 10.262, 10.262], [2.0524, 8.2096, 10.262], [2.0524, 10.262, 8.2096], [4.1048, 0.0, 0.0], [4.1048, 2.0524, 2.0524], [6.1572, 0.0, 2.0524], [6.1572, 2.0524, 0.0], [4.1048, 0.0, 4.1048], [4.1048, 2.0524, 6.1572], [6.1572, 0.0, 6.1572], [6.1572, 2.0524, 4.1048], [4.1048, 0.0, 8.2096], [4.1048, 2.0524, 10.262], [6.1572, 0.0, 10.262], [6.1572, 2.0524, 8.2096], [4.1048, 4.1048, 0.0], [4.1048, 6.1572, 2.0524], [6.1572, 4.1048, 2.0524], [6.1572, 6.1572, 0.0], [4.1048, 4.1048, 4.1048], [4.1048, 6.1572, 6.1572], [6.1572, 4.1048, 6.1572], [6.1572, 6.1572, 4.1048], [4.1048, 4.1048, 8.2096], [4.1048, 6.1572, 10.262], [6.1572, 4.1048, 10.262], [6.1572, 6.1572, 8.2096], [4.1048, 8.2096, 0.0], [4.1048, 10.262, 2.0524], [6.1572, 8.2096, 2.0524], [6.1572, 10.262, 0.0], [4.1048, 8.2096, 4.1048], [4.1048, 10.262, 6.1572], [6.1572, 8.2096, 6.1572], [6.1572, 10.262, 4.1048], [4.1048, 8.2096, 8.2096], [4.1048, 10.262, 10.262], [6.1572, 8.2096, 10.262], [6.1572, 10.262, 8.2096], [8.2096, 0.0, 0.0], [8.2096, 2.0524, 2.0524], [10.262, 0.0, 2.0524], [10.262, 2.0524, 0.0], [8.2096, 0.0, 4.1048], [8.2096, 2.0524, 6.1572], [10.262, 0.0, 6.1572], [10.262, 2.0524, 4.1048], [8.2096, 0.0, 8.2096], [8.2096, 2.0524, 10.262], [10.262, 0.0, 10.262], [10.262, 2.0524, 8.2096], [8.2096, 4.1048, 0.0], [8.2096, 6.1572, 2.0524], [10.262, 4.1048, 2.0524], [10.262, 6.1572, 0.0], [8.2096, 4.1048, 4.1048], [8.2096, 6.1572, 6.1572], [10.262, 4.1048, 6.1572], [10.262, 6.1572, 4.1048], [8.2096, 4.1048, 8.2096], [8.2096, 6.1572, 10.262], [10.262, 4.1048, 10.262], [10.262, 6.1572, 8.2096], [8.2096, 8.2096, 0.0], [8.2096, 10.262, 2.0524], [10.262, 8.2096, 2.0524], [10.262, 10.262, 0.0], [8.2096, 8.2096, 4.1048], [8.2096, 10.262, 6.1572], [10.262, 8.2096, 6.1572], [10.262, 10.262, 4.1048], [8.2096, 8.2096, 8.2096], [8.2096, 10.262, 10.262], [10.262, 8.2096, 10.262], [10.262, 10.262, 8.2096]]}}, {"cell": "grain with one Pt", "site": "in place of one Ag, 12 neighbours at 2.88 Å and the next at 4.12", "energy_from_the_grain_eV": 0.0, "k_mesh": [6, 6, 6], "energy_eV": -826158.5222804488, "stress_GPa": [[0.1956, -0.0, -0.0], [-0.0, 0.1956, -0.0], [-0.0, -0.0, 0.1956]], "total_site_moment_bohr_magnetons": 0.0, "start_made_by": "relaxation in the learned potential PET-OMat", "start_angstrom": {"symbols": ["Pt", "Ag", "Ag", "Ag", "Ag", "Ag", "Ag", "Ag", "Ag", "Ag", "Ag", "Ag", "Ag", "Ag", "Ag", "Ag", "Ag", "Ag", "Ag", "Ag", "Ag", "Ag", "Ag", "Ag", "Ag", "Ag", "Ag", "Ag", "Ag", "Ag", "Ag", "Ag", "Ag", "Ag", "Ag", "Ag", "Ag", "Ag", "Ag", "Ag", "Ag", "Ag", "Ag", "Ag", "Ag", "Ag", "Ag", "Ag", "Ag", "Ag", "Ag", "Ag", "Ag", "Ag", "Ag", "Ag", "Ag", "Ag", "Ag", "Ag", "Ag", "Ag", "Ag", "Ag", "Ag", "Ag", "Ag", "Ag", "Ag", "Ag", "Ag", "Ag", "Ag", "Ag", "Ag", "Ag", "Ag", "Ag", "Ag", "Ag", "Ag", "Ag", "Ag", "Ag", "Ag", "Ag", "Ag", "Ag", "Ag", "Ag", "Ag", "Ag", "Ag", "Ag", "Ag", "Ag", "Ag", "Ag", "Ag", "Ag", "Ag", "Ag", "Ag", "Ag", "Ag", "Ag", "Ag", "Ag"], "cell": [[12.3144, 0.0, 0.0], [0.0, 12.3144, 0.0], [0.0, 0.0, 12.3144]], "positions": [[0.001142, 0.002503, 0.005775], [0.001142, 2.037142, 2.040414], [2.035781, 0.002503, 2.040414], [2.035781, 2.037142, 0.005775], [0.001142, 0.002503, 4.122193], [0.001142, 2.057357, 6.162975], [2.055995, 0.002503, 6.162975], [2.050741, 2.052102, 4.107325], [0.001142, 0.002503, 8.203757], [0.001142, 2.037142, 10.285536], [2.035781, 0.002503, 10.285536], [2.050741, 2.052102, 8.218625], [0.001142, 4.118921, 0.005775], [0.001142, 6.159703, 2.060629], [2.050741, 4.104053, 2.055374], [2.055995, 6.159703, 0.005775], [0.001142, 4.097455, 4.100727], [0.001142, 6.159703, 6.162975], [2.051303, 4.10639, 6.162975], [2.051303, 6.159703, 4.109662], [0.001142, 4.097455, 8.225223], [0.001142, 6.159703, 10.265321], [2.050741, 4.104053, 10.270576], [2.051303, 6.159703, 8.216288], [0.001142, 8.200485, 0.005775], [0.001142, 10.282264, 2.040414], [2.050741, 8.215353, 2.055374], [2.035781, 10.282264, 0.005775], [0.001142, 8.221951, 4.100727], [0.001142, 10.262049, 6.162975], [2.051303, 8.213016, 6.162975], [2.050741, 10.267304, 4.107325], [0.001142, 8.221951, 8.225223], [0.001142, 10.282264, 10.285536], [2.050741, 8.215353, 10.270576], [2.050741, 10.267304, 8.218625], [4.117559, 0.002503, 0.005775], [4.102691, 2.052102, 2.055374], [6.158342, 0.002503, 2.060629], [6.158342, 2.057357, 0.005775], [4.096094, 0.002503, 4.100727], [4.105029, 2.052665, 6.162975], [6.158342, 0.002503, 6.162975], [6.158342, 2.052665, 4.109662], [4.096094, 0.002503, 8.225223], [4.102691, 2.052102, 10.270576], [6.158342, 0.002503, 10.265321], [6.158342, 2.052665, 8.216288], [4.096094, 4.097455, 0.005775], [4.105029, 6.159703, 2.055937], [6.158342, 4.10639, 2.055937], [6.158342, 6.159703, 0.005775], [4.104379, 4.10574, 4.109012], [4.104697, 6.159703, 6.162975], [6.158342, 4.106058, 6.162975], [6.158342, 6.159703, 4.10933], [4.104379, 4.10574, 8.216938], [4.105029, 6.159703, 10.270014], [6.158342, 4.10639, 10.270014], [6.158342, 6.159703, 8.21662], [4.096094, 8.221951, 0.005775], [4.102691, 10.267304, 2.055374], [6.158342, 8.213016, 2.055937], [6.158342, 10.262049, 0.005775], [4.104379, 8.213666, 4.109012], [4.105029, 10.266742, 6.162975], [6.158342, 8.213348, 6.162975], [6.158342, 10.266742, 4.109662], [4.104379, 8.213666, 8.216938], [4.102691, 10.267304, 10.270576], [6.158342, 8.213016, 10.270014], [6.158342, 10.266742, 8.216288], [8.199124, 0.002503, 0.005775], [8.213992, 2.052102, 2.055374], [10.280902, 0.002503, 2.040414], [10.280902, 2.037142, 0.005775], [8.220589, 0.002503, 4.100727], [8.211654, 2.052665, 6.162975], [10.260688, 0.002503, 6.162975], [10.265942, 2.052102, 4.107325], [8.220589, 0.002503, 8.225223], [8.213992, 2.052102, 10.270576], [10.280902, 0.002503, 10.285536], [10.265942, 2.052102, 8.218625], [8.220589, 4.097455, 0.005775], [8.211654, 6.159703, 2.055937], [10.265942, 4.104053, 2.055374], [10.260688, 6.159703, 0.005775], [8.212304, 4.10574, 4.109012], [8.211986, 6.159703, 6.162975], [10.26538, 4.10639, 6.162975], [10.26538, 6.159703, 4.109662], [8.212304, 4.10574, 8.216938], [8.211654, 6.159703, 10.270014], [10.265942, 4.104053, 10.270576], [10.26538, 6.159703, 8.216288], [8.220589, 8.221951, 0.005775], [8.213992, 10.267304, 2.055374], [10.265942, 8.215353, 2.055374], [10.280902, 10.282264, 0.005775], [8.212304, 8.213666, 4.109012], [8.211654, 10.266742, 6.162975], [10.26538, 8.213016, 6.162975], [10.265942, 10.267304, 4.107325], [8.212304, 8.213666, 8.216938], [8.213992, 10.267304, 10.270576], [10.265942, 8.215353, 10.270576], [10.265942, 10.267304, 8.218625]]}, "relaxed_by_dft_angstrom": {"symbols": ["Pt", "Ag", "Ag", "Ag", "Ag", "Ag", "Ag", "Ag", "Ag", "Ag", "Ag", "Ag", "Ag", "Ag", "Ag", "Ag", "Ag", "Ag", "Ag", "Ag", "Ag", "Ag", "Ag", "Ag", "Ag", "Ag", "Ag", "Ag", "Ag", "Ag", "Ag", "Ag", "Ag", "Ag", "Ag", "Ag", "Ag", "Ag", "Ag", "Ag", "Ag", "Ag", "Ag", "Ag", "Ag", "Ag", "Ag", "Ag", "Ag", "Ag", "Ag", "Ag", "Ag", "Ag", "Ag", "Ag", "Ag", "Ag", "Ag", "Ag", "Ag", "Ag", "Ag", "Ag", "Ag", "Ag", "Ag", "Ag", "Ag", "Ag", "Ag", "Ag", "Ag", "Ag", "Ag", "Ag", "Ag", "Ag", "Ag", "Ag", "Ag", "Ag", "Ag", "Ag", "Ag", "Ag", "Ag", "Ag", "Ag", "Ag", "Ag", "Ag", "Ag", "Ag", "Ag", "Ag", "Ag", "Ag", "Ag", "Ag", "Ag", "Ag", "Ag", "Ag", "Ag", "Ag", "Ag", "Ag"], "cell": [[12.3144, 0.0, 0.0], [0.0, 12.3144, 0.0], [0.0, 0.0, 12.3144]], "positions": [[0.001142, 0.002503, 0.005775], [0.001142, 2.037142, 2.040414], [2.035781, 0.002503, 2.040414], [2.035781, 2.037142, 0.005775], [0.001142, 0.002503, 4.122193], [0.001142, 2.057357, 6.162975], [2.055996, 0.002503, 6.162975], [2.050741, 2.052102, 4.107325], [0.001142, 0.002503, 8.203757], [0.001142, 2.037142, 10.285536], [2.035781, 0.002503, 10.285536], [2.050741, 2.052102, 8.218625], [0.001142, 4.118921, 0.005775], [0.001142, 6.159703, 2.060629], [2.050741, 4.104053, 2.055374], [2.055996, 6.159703, 0.005775], [0.001142, 4.097455, 4.100727], [0.001142, 6.159703, 6.162975], [2.051303, 4.10639, 6.162975], [2.051303, 6.159703, 4.109662], [0.001142, 4.097455, 8.225223], [0.001142, 6.159703, 10.265321], [2.050741, 4.104053, 10.270576], [2.051303, 6.159703, 8.216288], [0.001142, 8.200485, 0.005775], [0.001142, 10.282264, 2.040414], [2.050741, 8.215353, 2.055374], [2.035781, 10.282264, 0.005775], [0.001142, 8.221951, 4.100727], [0.001142, 10.262049, 6.162975], [2.051303, 8.213016, 6.162975], [2.050741, 10.267304, 4.107325], [0.001142, 8.221951, 8.225223], [0.001142, 10.282264, 10.285536], [2.050741, 8.215353, 10.270576], [2.050741, 10.267304, 8.218625], [4.11756, 0.002503, 0.005775], [4.102692, 2.052102, 2.055374], [6.158342, 0.002503, 2.060629], [6.158342, 2.057357, 0.005775], [4.096094, 0.002503, 4.100727], [4.105029, 2.052665, 6.162975], [6.158342, 0.002503, 6.162975], [6.158342, 2.052665, 4.109662], [4.096094, 0.002503, 8.225223], [4.102692, 2.052102, 10.270576], [6.158342, 0.002503, 10.265321], [6.158342, 2.052665, 8.216288], [4.096094, 4.097455, 0.005775], [4.105029, 6.159703, 2.055937], [6.158342, 4.10639, 2.055937], [6.158342, 6.159703, 0.005775], [4.104379, 4.10574, 4.109012], [4.104697, 6.159703, 6.162975], [6.158342, 4.106058, 6.162975], [6.158342, 6.159703, 4.10933], [4.104379, 4.10574, 8.216938], [4.105029, 6.159703, 10.270014], [6.158342, 4.10639, 10.270014], [6.158342, 6.159703, 8.21662], [4.096094, 8.221951, 0.005775], [4.102692, 10.267304, 2.055374], [6.158342, 8.213016, 2.055937], [6.158342, 10.262049, 0.005775], [4.104379, 8.213666, 4.109012], [4.105029, 10.266742, 6.162975], [6.158342, 8.213348, 6.162975], [6.158342, 10.266742, 4.109662], [4.104379, 8.213666, 8.216938], [4.102692, 10.267304, 10.270576], [6.158342, 8.213016, 10.270014], [6.158342, 10.266742, 8.216288], [8.199124, 0.002503, 0.005775], [8.213992, 2.052102, 2.055374], [10.280902, 0.002503, 2.040414], [10.280902, 2.037142, 0.005775], [8.22059, 0.002503, 4.100727], [8.211654, 2.052665, 6.162975], [10.260688, 0.002503, 6.162975], [10.265942, 2.052102, 4.107325], [8.22059, 0.002503, 8.225223], [8.213992, 2.052102, 10.270576], [10.280902, 0.002503, 10.285536], [10.265942, 2.052102, 8.218625], [8.22059, 4.097455, 0.005775], [8.211654, 6.159703, 2.055937], [10.265942, 4.104053, 2.055374], [10.260688, 6.159703, 0.005775], [8.212304, 4.10574, 4.109012], [8.211986, 6.159703, 6.162975], [10.26538, 4.10639, 6.162975], [10.26538, 6.159703, 4.109662], [8.212304, 4.10574, 8.216938], [8.211654, 6.159703, 10.270014], [10.265942, 4.104053, 10.270576], [10.26538, 6.159703, 8.216288], [8.22059, 8.221951, 0.005775], [8.213992, 10.267304, 2.055374], [10.265942, 8.215353, 2.055374], [10.280902, 10.282264, 0.005775], [8.212304, 8.213666, 4.109012], [8.211654, 10.266742, 6.162975], [10.26538, 8.213016, 6.162975], [10.265942, 10.267304, 4.107325], [8.212304, 8.213666, 8.216938], [8.213992, 10.267304, 10.270576], [10.265942, 8.215353, 10.270576], [10.265942, 10.267304, 8.218625]]}}, {"cell": "clean Σ5(210) tilt boundary", "dft_version": "0.2.0", "k_mesh": [4, 4, 2], "energy_eV": -669141.2362920506, "stress_GPa": [[1.3057, 0.0132, -0.051], [0.0132, 1.2014, -0.0034], [-0.051, -0.0034, -0.1308]], "total_site_moment_bohr_magnetons": 0.0, "start_made_by": "relaxation in the learned potential PET-OMat", "start_angstrom": {"symbols": ["Ag", "Ag", "Ag", "Ag", "Ag", "Ag", "Ag", "Ag", "Ag", "Ag", "Ag", "Ag", "Ag", "Ag", "Ag", "Ag", "Ag", "Ag", "Ag", "Ag", "Ag", "Ag", "Ag", "Ag", "Ag", "Ag", "Ag", "Ag", "Ag", "Ag", "Ag", "Ag", "Ag", "Ag", "Ag", "Ag", "Ag", "Ag", "Ag", "Ag", "Ag", "Ag", "Ag", "Ag", "Ag", "Ag", "Ag", "Ag", "Ag", "Ag", "Ag", "Ag", "Ag", "Ag", "Ag", "Ag", "Ag", "Ag", "Ag", "Ag", "Ag", "Ag", "Ag", "Ag", "Ag", "Ag", "Ag", "Ag", "Ag", "Ag", "Ag", "Ag", "Ag", "Ag", "Ag", "Ag", "Ag", "Ag", "Ag", "Ag", "Ag", "Ag", "Ag", "Ag", "Ag", "Ag", "Ag", "Ag"], "cell": [[8.2096, 0.0, 0.0], [0.0, 9.178612, 0.0], [-2.086607, -0.99435, 21.018016]], "positions": [[4.089024, 8.256293, 16.627989], [6.142003, 0.903099, 17.234686], [4.088238, 2.681106, 18.264628], [4.086568, -0.025591, 19.234458], [6.138613, 1.785437, 20.091038], [6.138216, -0.969937, 21.029287], [2.067226, 1.858345, 0.949521], [4.119271, 3.669373, 1.806101], [4.117601, 0.962676, 2.775931], [2.063837, 2.740683, 3.805873], [2.064415, -0.023205, 4.41257], [4.09485, 1.889257, 15.314004], [6.152598, 3.696164, 14.006377], [2.047159, 0.931087, 13.394127], [4.10083, 2.707846, 12.372194], [4.102263, 0.012988, 11.399989], [2.05052, 1.821891, 10.520279], [4.103576, 3.630794, 9.64057], [4.10501, 0.935936, 8.668365], [6.158681, 2.712695, 7.646432], [2.053241, -0.052382, 7.034182], [4.11099, 1.754525, 5.726555], [6.141424, 3.666987, 16.627989], [-0.015197, 5.492405, 17.234686], [6.140638, 7.270412, 18.264628], [6.138968, 4.563715, 19.234458], [-0.018587, 6.374743, 20.091038], [-0.018984, 3.619369, 21.029287], [4.119626, 6.447651, 0.949521], [6.171671, 8.258678, 1.806101], [6.170001, 5.551982, 2.775931], [4.116237, 7.329989, 3.805873], [4.116815, 4.566101, 4.41257], [6.14725, 6.478562, 15.314004], [-0.004602, 8.28547, 14.006377], [4.099559, 5.520393, 13.394127], [6.15323, 7.297152, 12.372194], [6.154663, 4.602294, 11.399989], [4.10292, 6.411197, 10.520279], [6.155976, 8.2201, 9.64057], [6.15741, 5.525242, 8.668365], [0.001481, 7.302001, 7.646432], [4.105641, 4.536924, 7.034182], [6.16339, 6.343831, 5.726555], [-0.015776, 8.256293, 16.627989], [2.037203, 0.903099, 17.234686], [-0.016562, 2.681106, 18.264628], [-0.018232, -0.025591, 19.234458], [2.033813, 1.785437, 20.091038], [2.033416, -0.969937, 21.029287], [6.172026, 1.858345, 0.949521], [0.014471, 3.669373, 1.806101], [0.012801, 0.962676, 2.775931], [6.168637, 2.740683, 3.805873], [6.169215, -0.023205, 4.41257], [-0.00995, 1.889257, 15.314004], [2.047798, 3.696164, 14.006377], [6.151959, 0.931087, 13.394127], [-0.00397, 2.707846, 12.372194], [-0.002537, 0.012988, 11.399989], [6.15532, 1.821891, 10.520279], [-0.001224, 3.630794, 9.64057], [0.00021, 0.935936, 8.668365], [2.053881, 2.712695, 7.646432], [6.158041, -0.052382, 7.034182], [0.00619, 1.754525, 5.726555], [2.036624, 3.666987, 16.627989], [4.089603, 5.492405, 17.234686], [2.035838, 7.270412, 18.264628], [2.034168, 4.563715, 19.234458], [4.086213, 6.374743, 20.091038], [4.085816, 3.619369, 21.029287], [0.014826, 6.447651, 0.949521], [2.066871, 8.258678, 1.806101], [2.065201, 5.551982, 2.775931], [0.011437, 7.329989, 3.805873], [0.012015, 4.566101, 4.41257], [2.04245, 6.478562, 15.314004], [4.100198, 8.28547, 14.006377], [-0.005241, 5.520393, 13.394127], [2.04843, 7.297152, 12.372194], [2.049863, 4.602294, 11.399989], [-0.00188, 6.411197, 10.520279], [2.051176, 8.2201, 9.64057], [2.05261, 5.525242, 8.668365], [4.106281, 7.302001, 7.646432], [0.000841, 4.536924, 7.034182], [2.05859, 6.343831, 5.726555]]}, "relaxed_by_dft_angstrom": {"symbols": ["Ag", "Ag", "Ag", "Ag", "Ag", "Ag", "Ag", "Ag", "Ag", "Ag", "Ag", "Ag", "Ag", "Ag", "Ag", "Ag", "Ag", "Ag", "Ag", "Ag", "Ag", "Ag", "Ag", "Ag", "Ag", "Ag", "Ag", "Ag", "Ag", "Ag", "Ag", "Ag", "Ag", "Ag", "Ag", "Ag", "Ag", "Ag", "Ag", "Ag", "Ag", "Ag", "Ag", "Ag", "Ag", "Ag", "Ag", "Ag", "Ag", "Ag", "Ag", "Ag", "Ag", "Ag", "Ag", "Ag", "Ag", "Ag", "Ag", "Ag", "Ag", "Ag", "Ag", "Ag", "Ag", "Ag", "Ag", "Ag", "Ag", "Ag", "Ag", "Ag", "Ag", "Ag", "Ag", "Ag", "Ag", "Ag", "Ag", "Ag", "Ag", "Ag", "Ag", "Ag", "Ag", "Ag", "Ag", "Ag"], "cell": [[8.2096, 0.0, 0.0], [0.0, 9.178612, 0.0], [-2.086607, -0.99435, 21.018016]], "positions": [[4.089024, 8.256293, 16.627989], [6.142003, 0.903099, 17.234686], [4.088238, 2.681106, 18.264628], [4.086568, -0.025591, 19.234458], [6.138613, 1.785437, 20.091038], [6.138216, -0.969937, 21.029287], [2.067226, 1.858345, 0.949521], [4.119271, 3.669373, 1.806101], [4.117601, 0.962676, 2.775931], [2.063837, 2.740683, 3.805873], [2.064415, -0.023205, 4.41257], [4.09485, 1.889257, 15.314004], [6.152598, 3.696164, 14.006377], [2.047159, 0.931087, 13.394127], [4.10083, 2.707846, 12.372194], [4.102263, 0.012988, 11.399989], [2.05052, 1.821891, 10.520279], [4.103576, 3.630794, 9.64057], [4.10501, 0.935936, 8.668365], [6.158681, 2.712695, 7.646432], [2.053241, -0.052382, 7.034182], [4.11099, 1.754525, 5.726555], [6.141424, 3.666987, 16.627989], [-0.015197, 5.492405, 17.234686], [6.140638, 7.270412, 18.264628], [6.138968, 4.563715, 19.234458], [-0.018587, 6.374743, 20.091038], [-0.018984, 3.619369, 21.029287], [4.119626, 6.447651, 0.949521], [6.171671, 8.258679, 1.806101], [6.170001, 5.551982, 2.775931], [4.116237, 7.329989, 3.805873], [4.116815, 4.566101, 4.41257], [6.14725, 6.478563, 15.314004], [-0.004602, 8.28547, 14.006377], [4.099559, 5.520393, 13.394127], [6.15323, 7.297152, 12.372194], [6.154663, 4.602294, 11.399989], [4.10292, 6.411197, 10.520279], [6.155976, 8.2201, 9.64057], [6.15741, 5.525242, 8.668365], [0.001481, 7.302001, 7.646432], [4.105641, 4.536924, 7.034182], [6.16339, 6.343831, 5.726555], [-0.015776, 8.256293, 16.627989], [2.037203, 0.903099, 17.234686], [-0.016562, 2.681106, 18.264628], [-0.018232, -0.025591, 19.234458], [2.033813, 1.785437, 20.091038], [2.033416, -0.969937, 21.029287], [6.172026, 1.858345, 0.949521], [0.014471, 3.669373, 1.806101], [0.012801, 0.962676, 2.775931], [6.168637, 2.740683, 3.805873], [6.169215, -0.023205, 4.41257], [-0.00995, 1.889257, 15.314004], [2.047798, 3.696164, 14.006377], [6.151959, 0.931087, 13.394127], [-0.00397, 2.707846, 12.372194], [-0.002537, 0.012988, 11.399989], [6.15532, 1.821891, 10.520279], [-0.001224, 3.630794, 9.64057], [0.00021, 0.935936, 8.668365], [2.053881, 2.712695, 7.646432], [6.158041, -0.052382, 7.034182], [0.00619, 1.754525, 5.726555], [2.036624, 3.666987, 16.627989], [4.089603, 5.492405, 17.234686], [2.035838, 7.270412, 18.264628], [2.034168, 4.563715, 19.234458], [4.086213, 6.374743, 20.091038], [4.085816, 3.619369, 21.029287], [0.014826, 6.447651, 0.949521], [2.066871, 8.258679, 1.806101], [2.065201, 5.551982, 2.775931], [0.011437, 7.329989, 3.805873], [0.012015, 4.566101, 4.41257], [2.04245, 6.478563, 15.314004], [4.100198, 8.28547, 14.006377], [-0.005241, 5.520393, 13.394127], [2.04843, 7.297152, 12.372194], [2.049863, 4.602294, 11.399989], [-0.00188, 6.411197, 10.520279], [2.051176, 8.2201, 9.64057], [2.05261, 5.525242, 8.668365], [4.106281, 7.302001, 7.646432], [0.000841, 4.536924, 7.034182], [2.05859, 6.343831, 5.726555]]}}, {"cell": "Σ5(210) tilt boundary with one Pt", "site": "in place of one Ag, 0.0 Å from site 5, with like sites only 2.87 Å apart, 12 neighbours at 2.75–2.96 Å and the next at 4.06", "energy_from_the_grain_eV": -0.008, "k_mesh": [4, 4, 2], "energy_eV": -674074.2630985191, "stress_GPa": [[1.4805, 0.0129, -0.0502], [0.0129, 1.4299, 0.0271], [-0.0502, 0.0271, 0.0874]], "total_site_moment_bohr_magnetons": 0.0, "start_made_by": "relaxation in the learned potential PET-OMat", "start_angstrom": {"symbols": ["Ag", "Ag", "Ag", "Ag", "Ag", "Ag", "Ag", "Ag", "Ag", "Ag", "Ag", "Ag", "Ag", "Ag", "Ag", "Ag", "Ag", "Pt", "Ag", "Ag", "Ag", "Ag", "Ag", "Ag", "Ag", "Ag", "Ag", "Ag", "Ag", "Ag", "Ag", "Ag", "Ag", "Ag", "Ag", "Ag", "Ag", "Ag", "Ag", "Ag", "Ag", "Ag", "Ag", "Ag", "Ag", "Ag", "Ag", "Ag", "Ag", "Ag", "Ag", "Ag", "Ag", "Ag", "Ag", "Ag", "Ag", "Ag", "Ag", "Ag", "Ag", "Ag", "Ag", "Ag", "Ag", "Ag", "Ag", "Ag", "Ag", "Ag", "Ag", "Ag", "Ag", "Ag", "Ag", "Ag", "Ag", "Ag", "Ag", "Ag", "Ag", "Ag", "Ag", "Ag", "Ag", "Ag", "Ag", "Ag"], "cell": [[8.2096, 0.0, 0.0], [0.0, 9.178612, 0.0], [-2.086607, -0.99435, 21.018016]], "positions": [[4.086701, 8.256891, 16.635449], [6.138743, 0.906708, 17.238571], [4.086925, 2.68619, 18.265913], [4.086393, -0.017173, 19.240268], [6.137959, 1.795146, 20.09895], [6.137368, -0.959682, 21.036734], [2.066042, 1.869757, 0.956766], [4.118113, 3.682534, 1.817332], [4.116992, 0.975347, 2.785938], [2.063557, 2.756329, 3.818599], [2.059574, -0.006086, 4.423457], [4.095955, 1.889736, 15.299364], [6.161058, 3.688196, 14.003178], [2.050734, 0.920705, 13.387082], [4.102987, 2.701329, 12.359337], [4.103975, -0.023481, 11.40456], [2.076697, 1.827454, 10.516421], [4.104881, 3.632254, 9.636568], [4.105197, 0.947648, 8.677934], [6.13799, 2.722536, 7.696292], [2.039874, -0.042788, 7.044554], [4.111388, 1.757222, 5.728493], [6.138597, 3.669418, 16.626419], [-0.017203, 5.495079, 17.246002], [6.141236, 7.276865, 18.268352], [6.137846, 4.57077, 19.236238], [-0.018705, 6.38413, 20.099114], [-0.019829, 3.629078, 21.034875], [4.119038, 6.457933, 0.956758], [6.170523, 8.271061, 1.81535], [6.170562, 5.564964, 2.783673], [4.116092, 7.347876, 3.817008], [4.116536, 4.588771, 4.426808], [6.159163, 6.468026, 15.3121], [-0.002559, 8.270121, 13.998221], [4.101577, 5.512503, 13.419896], [6.149248, 7.281969, 12.372357], [6.124656, 4.579336, 11.389941], [4.104513, 6.382261, 10.512174], [6.154411, 8.213789, 9.644226], [6.141182, 5.505746, 8.68061], [0.001449, 7.284814, 7.684864], [4.104834, 4.539312, 7.047461], [6.164222, 6.355707, 5.741648], [-0.017361, 8.259664, 16.62409], [2.036445, 0.907138, 17.236902], [-0.018009, 2.686093, 18.266252], [-0.01936, -0.01813, 19.236101], [2.033031, 1.794376, 20.097121], [2.032303, -0.959205, 21.037073], [6.170539, 1.869395, 0.958757], [0.013735, 3.683001, 1.8177], [0.012404, 0.978966, 2.787102], [6.167987, 2.756659, 3.818835], [6.173225, -0.00607, 4.423302], [-0.01007, 1.880838, 15.309373], [2.044309, 3.688096, 14.003937], [6.152198, 0.920814, 13.386526], [-0.001734, 2.695044, 12.366702], [-0.00093, 0.016677, 11.393399], [6.13172, 1.827587, 10.51682], [1e-06, 3.629329, 9.656171], [0.000593, 0.943075, 8.684137], [2.07411, 2.722157, 7.695586], [6.171018, -0.042246, 7.044978], [0.006341, 1.787952, 5.764743], [2.034634, 3.669436, 16.627361], [4.086899, 5.496434, 17.238109], [2.03242, 7.277518, 18.269375], [2.033724, 4.570579, 19.236436], [4.085366, 6.383933, 20.095875], [4.084442, 3.628899, 21.034367], [0.013531, 6.458258, 0.954149], [2.065703, 8.271274, 1.815917], [2.064717, 5.565573, 2.783917], [0.011099, 7.343493, 3.811936], [0.011752, 4.58396, 4.42575], [2.029852, 6.466542, 15.311917], [4.10184, 8.277044, 14.015969], [-0.003448, 5.503002, 13.346532], [2.056263, 7.28211, 12.371886], [2.083171, 4.579424, 11.389437], [-0.000397, 6.397465, 10.526295], [2.054928, 8.213196, 9.643951], [2.069269, 5.505916, 8.680331], [4.105844, 7.325806, 7.648704], [0.000189, 4.52945, 7.049073], [2.057455, 6.354463, 5.741122]]}, "relaxed_by_dft_angstrom": {"symbols": ["Ag", "Ag", "Ag", "Ag", "Ag", "Ag", "Ag", "Ag", "Ag", "Ag", "Ag", "Ag", "Ag", "Ag", "Ag", "Ag", "Ag", "Pt", "Ag", "Ag", "Ag", "Ag", "Ag", "Ag", "Ag", "Ag", "Ag", "Ag", "Ag", "Ag", "Ag", "Ag", "Ag", "Ag", "Ag", "Ag", "Ag", "Ag", "Ag", "Ag", "Ag", "Ag", "Ag", "Ag", "Ag", "Ag", "Ag", "Ag", "Ag", "Ag", "Ag", "Ag", "Ag", "Ag", "Ag", "Ag", "Ag", "Ag", "Ag", "Ag", "Ag", "Ag", "Ag", "Ag", "Ag", "Ag", "Ag", "Ag", "Ag", "Ag", "Ag", "Ag", "Ag", "Ag", "Ag", "Ag", "Ag", "Ag", "Ag", "Ag", "Ag", "Ag", "Ag", "Ag", "Ag", "Ag", "Ag", "Ag"], "cell": [[8.2096, 0.0, 0.0], [0.0, 9.178612, 0.0], [-2.086607, -0.99435, 21.018016]], "positions": [[4.087655, 8.251276, 16.633837], [6.139028, 0.898984, 17.227695], [4.087075, 2.682415, 18.263346], [4.086276, -0.019112, 19.239998], [6.138084, 1.79366, 20.095287], [6.137334, -0.960968, 21.034997], [2.066237, 1.868639, 0.958573], [4.117468, 3.68405, 1.818378], [4.117199, 0.979372, 2.786609], [2.06399, 2.766442, 3.826256], [2.060329, 0.002512, 4.424583], [4.094133, 1.87623, 15.304226], [6.158094, 3.679642, 14.008843], [2.051326, 0.913581, 13.394755], [4.102321, 2.69788, 12.358616], [4.103321, -0.020477, 11.404465], [2.07224, 1.826865, 10.515149], [4.105344, 3.631004, 9.636576], [4.105017, 0.946816, 8.678002], [6.135216, 2.727947, 7.68001], [2.041366, -0.037054, 7.040667], [4.112488, 1.765574, 5.723028], [6.139928, 3.664317, 16.626427], [-0.016632, 5.487112, 17.239544], [6.140636, 7.27204, 18.265762], [6.137733, 4.567497, 19.238645], [-0.019305, 6.382468, 20.096938], [-0.019846, 3.627735, 21.035213], [4.119164, 6.458422, 0.959384], [6.170522, 8.272931, 1.814406], [6.169724, 5.569974, 2.78747], [4.116383, 7.357641, 3.823811], [4.116556, 4.595272, 4.428299], [6.159259, 6.45548, 15.318609], [-0.002794, 8.263247, 14.004202], [4.101222, 5.507389, 13.43237], [6.149744, 7.279222, 12.373674], [6.1261, 4.579488, 11.393022], [4.103668, 6.384123, 10.51325], [6.155742, 8.213492, 9.645353], [6.142755, 5.508707, 8.679726], [0.001439, 7.293381, 7.674549], [4.106045, 4.551538, 7.042007], [6.165528, 6.373063, 5.736644], [-0.017955, 8.25304, 16.623717], [2.036649, 0.898578, 17.229455], [-0.01819, 2.681166, 18.263659], [-0.019338, -0.021147, 19.235798], [2.032557, 1.793984, 20.095021], [2.032161, -0.959476, 21.035156], [6.171058, 1.870428, 0.96033], [0.013681, 3.68353, 1.817624], [0.012203, 0.982195, 2.787485], [6.169448, 2.766207, 3.827837], [6.173193, 0.002094, 4.424709], [-0.011177, 1.865609, 15.313799], [2.046328, 3.679809, 14.008162], [6.151515, 0.913695, 13.395106], [-0.002213, 2.693635, 12.367779], [-0.002143, 0.014883, 11.393994], [6.135928, 1.827071, 10.515128], [0.000206, 3.629599, 9.656251], [0.000537, 0.949354, 8.680018], [2.07684, 2.728385, 7.679187], [6.170077, -0.037457, 7.040728], [0.007206, 1.797918, 5.756457], [2.034323, 3.663871, 16.626181], [4.087665, 5.487988, 17.229714], [2.033107, 7.272272, 18.265908], [2.03415, 4.567761, 19.238566], [4.085337, 6.382904, 20.093976], [4.08471, 3.627864, 21.036637], [0.013181, 6.458581, 0.957961], [2.065716, 8.272527, 1.815181], [2.064503, 5.569631, 2.786182], [0.012063, 7.355143, 3.820044], [0.012583, 4.593189, 4.427664], [2.028833, 6.456866, 15.316988], [4.101767, 8.27073, 14.019831], [-0.003109, 5.4953, 13.363079], [2.054838, 7.279435, 12.374441], [2.080009, 4.579629, 11.391796], [-0.000465, 6.395257, 10.52706], [2.054406, 8.213143, 9.645418], [2.067342, 5.508024, 8.678909], [4.105781, 7.330966, 7.640534], [-0.000113, 4.534201, 7.046612], [2.057934, 6.37309, 5.736586]]}}, {"cell": "Σ5(210) tilt boundary with one Pt", "site": "in place of one Ag, 0.0 Å from site 4, 12 neighbours at 2.78–3.03 Å and the next at 4.02", "energy_from_the_grain_eV": 0.054, "k_mesh": [4, 4, 2], "energy_eV": -674074.2003111423, "stress_GPa": [[1.4479, 0.0129, -0.0459], [0.0129, 1.4188, -0.0228], [-0.0459, -0.0228, 0.0926]], "total_site_moment_bohr_magnetons": 0.0, "start_made_by": "relaxation in the learned potential PET-OMat", "start_angstrom": {"symbols": ["Ag", "Ag", "Ag", "Ag", "Ag", "Ag", "Ag", "Ag", "Ag", "Ag", "Ag", "Ag", "Ag", "Ag", "Ag", "Ag", "Ag", "Ag", "Ag", "Ag", "Ag", "Ag", "Ag", "Ag", "Ag", "Ag", "Ag", "Ag", "Ag", "Ag", "Ag", "Ag", "Ag", "Ag", "Ag", "Ag", "Pt", "Ag", "Ag", "Ag", "Ag", "Ag", "Ag", "Ag", "Ag", "Ag", "Ag", "Ag", "Ag", "Ag", "Ag", "Ag", "Ag", "Ag", "Ag", "Ag", "Ag", "Ag", "Ag", "Ag", "Ag", "Ag", "Ag", "Ag", "Ag", "Ag", "Ag", "Ag", "Ag", "Ag", "Ag", "Ag", "Ag", "Ag", "Ag", "Ag", "Ag", "Ag", "Ag", "Ag", "Ag", "Ag", "Ag", "Ag", "Ag", "Ag", "Ag", "Ag"], "cell": [[8.2096, 0.0, 0.0], [0.0, 9.178612, 0.0], [-2.086607, -0.99435, 21.018016]], "positions": [[4.077906, 8.270891, 16.623968], [6.139663, 0.912047, 17.24157], [4.087664, 2.693605, 18.265544], [4.086467, -0.016012, 19.234059], [6.137705, 1.796103, 20.096165], [6.136763, -0.962738, 21.030111], [2.06582, 1.86496, 0.953805], [4.118968, 3.675319, 1.812268], [4.117873, 0.966852, 2.78395], [2.063031, 2.74389, 3.811904], [2.064398, -0.019539, 4.424663], [4.099311, 1.885571, 15.314771], [6.153725, 3.633322, 14.007131], [2.047527, 0.911434, 13.431304], [4.091742, 2.693215, 12.378842], [4.123299, -0.00173, 11.410467], [2.05158, 1.802704, 10.545683], [4.101731, 3.635089, 9.651949], [4.105985, 0.94053, 8.683245], [6.158506, 2.720165, 7.651117], [2.052975, -0.053501, 7.04952], [4.109273, 1.754674, 5.73871], [6.139516, 3.682401, 16.62818], [-0.020523, 5.50641, 17.230732], [6.139512, 7.27967, 18.252047], [6.138742, 4.575895, 19.236803], [-0.020086, 6.386019, 20.093118], [-0.020004, 3.62817, 21.034339], [4.119016, 6.454957, 0.953977], [6.170644, 8.265985, 1.815332], [6.170236, 5.556589, 2.783319], [4.116897, 7.334065, 3.813529], [4.116992, 4.569325, 4.421867], [6.148249, 6.487497, 15.271349], [-0.026498, 8.25484, 14.00212], [4.136589, 5.515842, 13.366432], [6.155468, 7.304994, 12.363623], [6.155363, 4.620336, 11.41993], [4.119088, 6.418209, 10.544051], [6.157315, 8.219421, 9.666316], [6.15735, 5.519187, 8.665688], [0.000595, 7.30242, 7.666924], [4.090943, 4.541615, 7.045519], [6.163024, 6.346411, 5.738872], [-0.008012, 8.272255, 16.624954], [2.035962, 0.91974, 17.236309], [-0.018316, 2.693142, 18.266015], [-0.019134, -0.016123, 19.235527], [2.033619, 1.794969, 20.093751], [2.033153, -0.961922, 21.032907], [6.171061, 1.864107, 0.95458], [0.013233, 3.67566, 1.813994], [0.01162, 0.966058, 2.783889], [6.168654, 2.743326, 3.816202], [6.16842, -0.018883, 4.429965], [-0.014091, 1.885024, 15.315046], [2.050695, 3.718258, 14.005544], [6.154781, 0.888587, 13.365239], [0.008505, 2.694879, 12.37891], [-0.020804, -0.000807, 11.411549], [6.156375, 1.848853, 10.525986], [0.002896, 3.635854, 9.653244], [-0.000298, 0.94154, 8.682762], [2.053834, 2.711045, 7.665552], [6.158053, -0.053895, 7.057164], [0.008352, 1.755643, 5.738478], [2.034347, 3.680558, 16.627893], [4.090975, 5.506419, 17.231511], [2.034691, 7.277302, 18.26523], [2.033083, 4.574045, 19.235983], [4.087034, 6.385177, 20.093127], [4.084883, 3.628103, 21.033336], [0.013758, 6.455337, 0.954579], [2.065711, 8.265759, 1.813335], [2.065185, 5.557869, 2.783605], [0.010282, 7.334539, 3.813767], [0.011491, 4.570067, 4.422223], [2.042476, 6.471511, 15.300322], [4.125705, 8.25706, 14.001213], [-0.039013, 5.514907, 13.367301], [2.049992, 7.292149, 12.386688], [2.051655, 4.603342, 11.40383], [-0.015537, 6.418067, 10.545595], [2.051124, 8.222734, 9.659919], [2.052354, 5.538126, 8.698094], [4.106472, 7.302885, 7.666555], [0.014313, 4.540841, 7.045545], [2.058357, 6.350078, 5.737815]]}, "relaxed_by_dft_angstrom": {"symbols": ["Ag", "Ag", "Ag", "Ag", "Ag", "Ag", "Ag", "Ag", "Ag", "Ag", "Ag", "Ag", "Ag", "Ag", "Ag", "Ag", "Ag", "Ag", "Ag", "Ag", "Ag", "Ag", "Ag", "Ag", "Ag", "Ag", "Ag", "Ag", "Ag", "Ag", "Ag", "Ag", "Ag", "Ag", "Ag", "Ag", "Pt", "Ag", "Ag", "Ag", "Ag", "Ag", "Ag", "Ag", "Ag", "Ag", "Ag", "Ag", "Ag", "Ag", "Ag", "Ag", "Ag", "Ag", "Ag", "Ag", "Ag", "Ag", "Ag", "Ag", "Ag", "Ag", "Ag", "Ag", "Ag", "Ag", "Ag", "Ag", "Ag", "Ag", "Ag", "Ag", "Ag", "Ag", "Ag", "Ag", "Ag", "Ag", "Ag", "Ag", "Ag", "Ag", "Ag", "Ag", "Ag", "Ag", "Ag", "Ag"], "cell": [[8.2096, 0.0, 0.0], [0.0, 9.178612, 0.0], [-2.086607, -0.99435, 21.018016]], "positions": [[4.077907, 8.266584, 16.623909], [6.140144, 0.90542, 17.2311], [4.087627, 2.688488, 18.261888], [4.086598, -0.018944, 19.236524], [6.138174, 1.793953, 20.092608], [6.137096, -0.963445, 21.032052], [2.066066, 1.864828, 0.956434], [4.118243, 3.677099, 1.812797], [4.118549, 0.972523, 2.786987], [2.064371, 2.754919, 3.81872], [2.06473, -0.010322, 4.425518], [4.095416, 1.879149, 15.318823], [6.154939, 3.632097, 14.010629], [2.049001, 0.902543, 13.441518], [4.092646, 2.689599, 12.37932], [4.121148, -0.004143, 11.409745], [2.051676, 1.802338, 10.544283], [4.101004, 3.634585, 9.651839], [4.105706, 0.941344, 8.680714], [6.158585, 2.724823, 7.640223], [2.052775, -0.046465, 7.044312], [4.10964, 1.771927, 5.73536], [6.139526, 3.679156, 16.626674], [-0.020045, 5.498512, 17.226287], [6.139294, 7.275564, 18.251583], [6.138253, 4.571184, 19.239188], [-0.020469, 6.383129, 20.091851], [-0.019798, 3.626057, 21.033575], [4.119052, 6.455444, 0.957023], [6.170122, 8.268588, 1.814487], [6.169405, 5.561232, 2.78615], [4.116859, 7.34517, 3.819166], [4.117979, 4.578429, 4.423494], [6.14799, 6.474711, 15.280804], [-0.023485, 8.252161, 14.007259], [4.132919, 5.507581, 13.378707], [6.154538, 7.29637, 12.368811], [6.154662, 4.613987, 11.416357], [4.116265, 6.415838, 10.542139], [6.15709, 8.218291, 9.665667], [6.157431, 5.521894, 8.665916], [0.000689, 7.308797, 7.658505], [4.094226, 4.547886, 7.04025], [6.164229, 6.364727, 5.734518], [-0.008008, 8.265883, 16.624127], [2.0356, 0.912374, 17.230156], [-0.018482, 2.688994, 18.262216], [-0.019673, -0.018849, 19.235917], [2.032851, 1.792942, 20.090624], [2.033054, -0.961793, 21.032525], [6.171277, 1.865767, 0.957343], [0.013462, 3.676833, 1.814511], [0.011329, 0.971739, 2.787602], [6.169208, 2.75349, 3.825944], [6.169306, -0.011366, 4.431541], [-0.012443, 1.877044, 15.31812], [2.049334, 3.706524, 14.008417], [6.15404, 0.883003, 13.377361], [0.00766, 2.68968, 12.378772], [-0.020757, -0.003913, 11.410158], [6.155674, 1.844758, 10.523807], [0.003534, 3.634188, 9.651288], [-0.00067, 0.941539, 8.681545], [2.053136, 2.718576, 7.654569], [6.158096, -0.049135, 7.052781], [0.009327, 1.769947, 5.734872], [2.034941, 3.677833, 16.625885], [4.091448, 5.498771, 17.225243], [2.034605, 7.27282, 18.262944], [2.033383, 4.57028, 19.238698], [4.086444, 6.383096, 20.092131], [4.084896, 3.626132, 21.033923], [0.013577, 6.454952, 0.957763], [2.066449, 8.268133, 1.812717], [2.065188, 5.561539, 2.785552], [0.01153, 7.345318, 3.818571], [0.011648, 4.579706, 4.423848], [2.04165, 6.457313, 15.301915], [4.122528, 8.252424, 14.006989], [-0.034541, 5.507965, 13.377824], [2.050231, 7.289961, 12.386903], [2.05022, 4.603276, 11.402752], [-0.013851, 6.415713, 10.542812], [2.052193, 8.220984, 9.65993], [2.052769, 5.536709, 8.693686], [4.106201, 7.308761, 7.658092], [0.011762, 4.547952, 7.040783], [2.059333, 6.369822, 5.732975]]}}, {"cell": "Σ5(210) tilt boundary with one Pt", "site": "in place of one Ag, 0.1 Å from site 1, with like sites only 2.62 Å apart, 10 neighbours at 2.61–3.08 Å and the next at 3.90", "energy_from_the_grain_eV": 0.089, "k_mesh": [4, 4, 2], "energy_eV": -674074.1668115072, "stress_GPa": [[1.3789, 0.0114, -0.0451], [0.0114, 1.3873, 0.0535], [-0.0451, 0.0535, 0.037]], "total_site_moment_bohr_magnetons": 0.0, "start_made_by": "relaxation in the learned potential PET-OMat", "start_angstrom": {"symbols": ["Ag", "Ag", "Ag", "Ag", "Ag", "Ag", "Ag", "Ag", "Ag", "Ag", "Ag", "Ag", "Ag", "Ag", "Ag", "Ag", "Ag", "Ag", "Ag", "Ag", "Ag", "Ag", "Ag", "Ag", "Ag", "Ag", "Ag", "Ag", "Ag", "Ag", "Ag", "Ag", "Ag", "Ag", "Ag", "Ag", "Ag", "Ag", "Ag", "Ag", "Ag", "Ag", "Ag", "Ag", "Pt", "Ag", "Ag", "Ag", "Ag", "Ag", "Ag", "Ag", "Ag", "Ag", "Ag", "Ag", "Ag", "Ag", "Ag", "Ag", "Ag", "Ag", "Ag", "Ag", "Ag", "Ag", "Ag", "Ag", "Ag", "Ag", "Ag", "Ag", "Ag", "Ag", "Ag", "Ag", "Ag", "Ag", "Ag", "Ag", "Ag", "Ag", "Ag", "Ag", "Ag", "Ag", "Ag", "Ag"], "cell": [[8.2096, 0.0, 0.0], [0.0, 9.178612, 0.0], [-2.086607, -0.99435, 21.018016]], "positions": [[4.087628, 8.246469, 16.632528], [6.172987, 0.856392, 17.221334], [4.088701, 2.643095, 18.247037], [4.087861, -0.034965, 19.236096], [6.137594, 1.780827, 20.088081], [6.139405, -0.97829, 21.028851], [2.067604, 1.853522, 0.939203], [4.120575, 3.665358, 1.805929], [4.117541, 0.958067, 2.775707], [2.06463, 2.736824, 3.800351], [2.065913, -0.024898, 4.419031], [4.094675, 1.887055, 15.323447], [6.1671, 3.720594, 14.02064], [2.052533, 0.955203, 13.393413], [4.100819, 2.737154, 12.390547], [4.101734, 0.034382, 11.407869], [2.048922, 1.83977, 10.530138], [4.102858, 3.645751, 9.650865], [4.104358, 0.948553, 8.676035], [6.158972, 2.722518, 7.654016], [2.050775, -0.044142, 7.042867], [4.110449, 1.757242, 5.731089], [6.148259, 3.633613, 16.636773], [-0.015254, 5.485059, 17.239884], [6.146988, 7.26318, 18.258846], [6.13202, 4.557166, 19.232269], [-0.017431, 6.365679, 20.097371], [-0.01865, 3.617408, 21.032567], [4.123683, 6.444084, 0.94606], [6.172145, 8.253852, 1.804976], [6.171335, 5.548146, 2.7752], [4.117337, 7.326439, 3.805933], [4.118741, 4.563339, 4.415716], [6.189785, 6.539216, 15.332788], [-0.005538, 8.321477, 14.047836], [4.10016, 5.546227, 13.457666], [6.156673, 7.318598, 12.388468], [6.149205, 4.621453, 11.414817], [4.102732, 6.427928, 10.545422], [6.153617, 8.233642, 9.651563], [6.153187, 5.535284, 8.679261], [-0.000158, 7.311057, 7.660635], [4.102291, 4.544103, 7.039693], [6.162958, 6.346922, 5.732719], [-0.015025, 8.212708, 16.656832], [2.005374, 0.856478, 17.223678], [-0.016883, 2.687352, 18.279654], [-0.017261, -0.032939, 19.23319], [2.036793, 1.780426, 20.086945], [2.033812, -0.977511, 21.029603], [6.172702, 1.852335, 0.947918], [0.014391, 3.665437, 1.807159], [0.014847, 0.957598, 2.775623], [6.169623, 2.736295, 3.803353], [6.170343, -0.025926, 4.415952], [-0.01149, 1.816893, 15.336905], [2.033979, 3.721983, 14.021378], [6.145996, 0.955241, 13.391416], [-0.003374, 2.725409, 12.383893], [-0.003258, 0.023514, 11.421663], [6.156152, 1.840057, 10.529931], [-0.001357, 3.646381, 9.650247], [-0.001573, 0.944903, 8.681986], [2.050478, 2.721465, 7.655226], [6.157182, -0.044359, 7.040556], [0.006663, 1.758006, 5.731167], [2.028326, 3.632759, 16.637461], [4.088301, 5.47536, 17.205802], [2.030178, 7.263127, 18.259954], [2.042492, 4.556227, 19.231705], [4.086903, 6.374097, 20.068479], [4.08646, 3.613267, 21.024633], [0.01181, 6.444144, 0.946596], [2.067146, 8.254652, 1.810309], [2.066297, 5.548385, 2.777087], [0.012361, 7.326383, 3.80698], [0.01269, 4.563035, 4.416237], [1.998898, 6.537211, 15.333603], [4.100494, 8.310864, 14.013987], [-0.005635, 5.546885, 13.383749], [2.044855, 7.318141, 12.389483], [2.054882, 4.622024, 11.414538], [-0.002577, 6.426356, 10.529968], [2.05196, 8.234004, 9.652967], [2.054258, 5.536983, 8.679551], [4.104747, 7.3103, 7.65834], [-0.000541, 4.548245, 7.040588], [2.058079, 6.346737, 5.732029]]}, "relaxed_by_dft_angstrom": {"symbols": ["Ag", "Ag", "Ag", "Ag", "Ag", "Ag", "Ag", "Ag", "Ag", "Ag", "Ag", "Ag", "Ag", "Ag", "Ag", "Ag", "Ag", "Ag", "Ag", "Ag", "Ag", "Ag", "Ag", "Ag", "Ag", "Ag", "Ag", "Ag", "Ag", "Ag", "Ag", "Ag", "Ag", "Ag", "Ag", "Ag", "Ag", "Ag", "Ag", "Ag", "Ag", "Ag", "Ag", "Ag", "Pt", "Ag", "Ag", "Ag", "Ag", "Ag", "Ag", "Ag", "Ag", "Ag", "Ag", "Ag", "Ag", "Ag", "Ag", "Ag", "Ag", "Ag", "Ag", "Ag", "Ag", "Ag", "Ag", "Ag", "Ag", "Ag", "Ag", "Ag", "Ag", "Ag", "Ag", "Ag", "Ag", "Ag", "Ag", "Ag", "Ag", "Ag", "Ag", "Ag", "Ag", "Ag", "Ag", "Ag"], "cell": [[8.2096, 0.0, 0.0], [0.0, 9.178612, 0.0], [-2.086607, -0.99435, 21.018016]], "positions": [[4.087628, 8.246469, 16.632528], [6.172987, 0.856392, 17.221334], [4.088701, 2.643095, 18.247037], [4.087861, -0.034965, 19.236096], [6.137594, 1.780827, 20.088081], [6.139405, -0.97829, 21.028851], [2.067604, 1.853522, 0.939203], [4.120575, 3.665358, 1.805929], [4.117541, 0.958067, 2.775707], [2.06463, 2.736824, 3.800351], [2.065913, -0.024898, 4.419031], [4.094675, 1.887055, 15.323447], [6.1671, 3.720594, 14.02064], [2.052533, 0.955203, 13.393413], [4.100819, 2.737154, 12.390547], [4.101734, 0.034382, 11.407869], [2.048922, 1.83977, 10.530138], [4.102858, 3.645751, 9.650865], [4.104358, 0.948553, 8.676035], [6.158972, 2.722518, 7.654016], [2.050775, -0.044142, 7.042867], [4.110449, 1.757242, 5.731089], [6.148259, 3.633613, 16.636773], [-0.015254, 5.485059, 17.239884], [6.146988, 7.26318, 18.258846], [6.13202, 4.557166, 19.232269], [-0.017431, 6.365679, 20.097371], [-0.01865, 3.617408, 21.032567], [4.123683, 6.444084, 0.94606], [6.172145, 8.253852, 1.804976], [6.171335, 5.548146, 2.7752], [4.117337, 7.326439, 3.805933], [4.118741, 4.563339, 4.415716], [6.189785, 6.539216, 15.332788], [-0.005538, 8.321477, 14.047836], [4.10016, 5.546227, 13.457666], [6.156673, 7.318598, 12.388468], [6.149205, 4.621453, 11.414817], [4.102732, 6.427928, 10.545422], [6.153617, 8.233642, 9.651563], [6.153187, 5.535284, 8.679261], [-0.000158, 7.311057, 7.660635], [4.102291, 4.544103, 7.039693], [6.162958, 6.346922, 5.732719], [-0.015025, 8.212708, 16.656832], [2.005374, 0.856478, 17.223678], [-0.016883, 2.687352, 18.279654], [-0.017261, -0.032939, 19.23319], [2.036793, 1.780426, 20.086945], [2.033812, -0.977511, 21.029603], [6.172702, 1.852335, 0.947918], [0.014391, 3.665437, 1.807159], [0.014847, 0.957598, 2.775623], [6.169623, 2.736295, 3.803353], [6.170343, -0.025926, 4.415952], [-0.01149, 1.816893, 15.336905], [2.033979, 3.721983, 14.021378], [6.145996, 0.955241, 13.391416], [-0.003374, 2.725409, 12.383893], [-0.003258, 0.023514, 11.421663], [6.156152, 1.840057, 10.529931], [-0.001357, 3.646381, 9.650247], [-0.001573, 0.944903, 8.681986], [2.050478, 2.721465, 7.655226], [6.157182, -0.044359, 7.040556], [0.006663, 1.758006, 5.731167], [2.028326, 3.632759, 16.637461], [4.088301, 5.47536, 17.205802], [2.030178, 7.263127, 18.259954], [2.042492, 4.556227, 19.231705], [4.086903, 6.374097, 20.068479], [4.08646, 3.613267, 21.024633], [0.01181, 6.444144, 0.946596], [2.067146, 8.254652, 1.810309], [2.066297, 5.548385, 2.777087], [0.012361, 7.326383, 3.80698], [0.01269, 4.563035, 4.416237], [1.998898, 6.537211, 15.333603], [4.100494, 8.310864, 14.013987], [-0.005635, 5.546885, 13.383749], [2.044855, 7.318141, 12.389483], [2.054882, 4.622024, 11.414538], [-0.002577, 6.426356, 10.529968], [2.05196, 8.234004, 9.652967], [2.054258, 5.536983, 8.679551], [4.104747, 7.3103, 7.65834], [-0.000541, 4.548245, 7.040588], [2.058079, 6.346737, 5.732029]]}}, {"cell": "Σ5(210) tilt boundary with one Pt", "site": "interstitial, 11 neighbours at 2.62–3.33 Å and the next at 4.11", "energy_from_the_grain_eV": 0.156, "k_mesh": [4, 4, 2], "energy_eV": -681677.9889868131, "stress_GPa": [[0.3205, 0.019, -0.0402], [0.019, 0.2285, 0.0168], [-0.0402, 0.0168, -1.1854]], "total_site_moment_bohr_magnetons": 0.0, "start_made_by": "relaxation in the learned potential PET-OMat", "start_angstrom": {"symbols": ["Ag", "Ag", "Ag", "Ag", "Ag", "Ag", "Ag", "Ag", "Ag", "Ag", "Ag", "Ag", "Ag", "Ag", "Ag", "Ag", "Ag", "Ag", "Ag", "Ag", "Ag", "Ag", "Ag", "Ag", "Ag", "Ag", "Ag", "Ag", "Ag", "Ag", "Ag", "Ag", "Ag", "Ag", "Ag", "Ag", "Ag", "Ag", "Ag", "Ag", "Ag", "Ag", "Ag", "Ag", "Ag", "Ag", "Ag", "Ag", "Ag", "Ag", "Ag", "Ag", "Ag", "Ag", "Ag", "Ag", "Ag", "Ag", "Ag", "Ag", "Ag", "Ag", "Ag", "Ag", "Ag", "Ag", "Ag", "Ag", "Ag", "Ag", "Ag", "Ag", "Ag", "Ag", "Ag", "Ag", "Ag", "Ag", "Ag", "Ag", "Ag", "Ag", "Ag", "Ag", "Ag", "Ag", "Ag", "Ag", "Pt"], "cell": [[8.2096, 0.0, 0.0], [0.0, 9.178612, 0.0], [-2.086607, -0.99435, 21.018016]], "positions": [[4.259358, 8.199764, 16.669441], [6.145155, 0.937272, 17.347395], [4.110308, 2.708003, 18.347504], [4.115885, -0.037395, 19.297071], [6.142761, 1.793565, 20.163735], [6.143983, -0.966997, 21.085108], [2.069333, 1.878747, 0.998226], [4.122329, 3.699766, 1.863522], [4.117401, 0.989014, 2.785357], [2.069428, 2.77654, 3.844885], [2.071217, 0.008222, 4.422732], [4.06453, 1.798037, 15.315714], [6.15503, 3.670037, 14.016991], [2.049754, 0.99275, 13.020503], [4.122651, 2.746954, 12.304695], [4.135077, 0.010961, 11.342327], [2.051208, 1.868365, 10.387329], [4.105826, 3.658032, 9.606093], [4.112102, 0.957073, 8.623441], [6.159099, 2.73581, 7.604585], [2.051951, -0.04327, 7.039263], [4.116472, 1.770537, 5.713866], [6.144115, 3.62452, 16.63588], [-0.020149, 5.443715, 17.292341], [6.146088, 7.222175, 18.374425], [6.144085, 4.548042, 19.275179], [0.015977, 6.373329, 20.115369], [-0.01578, 3.647769, 21.086688], [4.122697, 6.462428, 0.979081], [6.165028, 8.277275, 1.812285], [6.175718, 5.592038, 2.807439], [4.119292, 7.366306, 3.828195], [4.120336, 4.611133, 4.432465], [6.148632, 6.337317, 15.328493], [-0.206083, 8.237639, 13.969617], [4.10257, 5.481333, 13.361134], [6.151375, 7.242408, 12.258236], [6.155415, 4.58694, 11.377051], [4.070491, 6.413761, 10.511315], [6.155648, 8.219837, 9.589122], [6.158362, 5.542254, 8.668666], [0.003571, 7.322444, 7.648341], [4.112263, 4.568799, 7.033898], [6.167779, 6.376338, 5.735699], [-0.176142, 8.201898, 16.667096], [2.039465, 0.949171, 17.589881], [-0.031204, 2.708528, 18.346832], [-0.038218, -0.036694, 19.295718], [2.038722, 1.823712, 20.213615], [2.036481, -0.957455, 21.032212], [6.17764, 1.877266, 1.000183], [0.018381, 3.696403, 1.841228], [0.02186, 0.992353, 2.79854], [6.170787, 2.779255, 3.837212], [6.170922, 0.011357, 4.397538], [0.023195, 1.798088, 15.31413], [2.047716, 3.620086, 14.001398], [6.153053, 0.991534, 13.282085], [-0.022815, 2.746584, 12.302425], [-0.034722, 0.010257, 11.34277], [6.156062, 1.83869, 10.446752], [-0.002688, 3.659045, 9.601529], [-0.007445, 0.956077, 8.625057], [2.053243, 2.740105, 7.579677], [6.157364, -0.03908, 7.006087], [0.004104, 1.768329, 5.715905], [2.03982, 3.592533, 16.646104], [4.100772, 5.442991, 17.293084], [2.039789, 7.282461, 18.196533], [2.038647, 4.568279, 19.246865], [4.061259, 6.372705, 20.111722], [4.091232, 3.648383, 21.087641], [0.019305, 6.472149, 0.97417], [2.080736, 8.279765, 1.823384], [2.067822, 5.590181, 2.805782], [0.016259, 7.368894, 3.821406], [0.01697, 4.604611, 4.420716], [2.043449, 6.163813, 15.335535], [4.299716, 8.240565, 13.972044], [-0.006889, 5.481308, 13.358907], [2.049453, 7.327065, 12.46901], [2.049923, 4.61762, 11.406125], [0.030159, 6.414484, 10.51301], [2.051379, 8.23349, 9.653347], [2.050837, 5.5384, 8.655087], [4.103257, 7.321958, 7.6453], [-0.007122, 4.569777, 7.025135], [2.057618, 6.372365, 5.734781], [2.044117, -0.30124, 15.292435]]}, "relaxed_by_dft_angstrom": {"symbols": ["Ag", "Ag", "Ag", "Ag", "Ag", "Ag", "Ag", "Ag", "Ag", "Ag", "Ag", "Ag", "Ag", "Ag", "Ag", "Ag", "Ag", "Ag", "Ag", "Ag", "Ag", "Ag", "Ag", "Ag", "Ag", "Ag", "Ag", "Ag", "Ag", "Ag", "Ag", "Ag", "Ag", "Ag", "Ag", "Ag", "Ag", "Ag", "Ag", "Ag", "Ag", "Ag", "Ag", "Ag", "Ag", "Ag", "Ag", "Ag", "Ag", "Ag", "Ag", "Ag", "Ag", "Ag", "Ag", "Ag", "Ag", "Ag", "Ag", "Ag", "Ag", "Ag", "Ag", "Ag", "Ag", "Ag", "Ag", "Ag", "Ag", "Ag", "Ag", "Ag", "Ag", "Ag", "Ag", "Ag", "Ag", "Ag", "Ag", "Ag", "Ag", "Ag", "Ag", "Ag", "Ag", "Ag", "Ag", "Ag", "Pt"], "cell": [[8.2096, 0.0, 0.0], [0.0, 9.178612, 0.0], [-2.086607, -0.99435, 21.018016]], "positions": [[4.261317, 8.187828, 16.669573], [6.144985, 0.928249, 17.339995], [4.110111, 2.701206, 18.343678], [4.120048, -0.040106, 19.296662], [6.141517, 1.793724, 20.164022], [6.143311, -0.965911, 21.090206], [2.068796, 1.88113, 1.004503], [4.122461, 3.701498, 1.866145], [4.117539, 0.994613, 2.790856], [2.069972, 2.78566, 3.858497], [2.070765, 0.014356, 4.425406], [4.085178, 1.80269, 15.315865], [6.154142, 3.666304, 14.01826], [2.051781, 0.990507, 13.007837], [4.123931, 2.744376, 12.301336], [4.138378, 0.007556, 11.340627], [2.050437, 1.863532, 10.379757], [4.103043, 3.656143, 9.602809], [4.111707, 0.961178, 8.619113], [6.159296, 2.745162, 7.596952], [2.052642, -0.037054, 7.035496], [4.119717, 1.784396, 5.715133], [6.144214, 3.619891, 16.63467], [-0.017495, 5.433916, 17.28488], [6.145331, 7.214436, 18.375517], [6.14339, 4.544796, 19.27936], [0.016028, 6.372867, 20.11564], [-0.014643, 3.645549, 21.089726], [4.122985, 6.462915, 0.982361], [6.164365, 8.278077, 1.81582], [6.176135, 5.595396, 2.811116], [4.119399, 7.376422, 3.834958], [4.120131, 4.620535, 4.435286], [6.148365, 6.316223, 15.32987], [-0.21569, 8.225853, 13.973653], [4.101654, 5.473914, 13.363186], [6.15267, 7.236416, 12.252302], [6.15516, 4.583165, 11.370695], [4.070073, 6.411867, 10.50725], [6.155829, 8.220741, 9.587856], [6.157973, 5.54431, 8.66605], [0.003183, 7.331198, 7.640663], [4.11262, 4.577827, 7.030418], [6.168461, 6.39536, 5.734492], [-0.176819, 8.1911, 16.670549], [2.036797, 0.93958, 17.59946], [-0.033314, 2.702545, 18.34574], [-0.043933, -0.039444, 19.297779], [2.037703, 1.820458, 20.215539], [2.036453, -0.956935, 21.036624], [6.177223, 1.879273, 1.004399], [0.01777, 3.697415, 1.843688], [0.021522, 0.998107, 2.804697], [6.171075, 2.788362, 3.849872], [6.171876, 0.017083, 4.403086], [0.003705, 1.799307, 15.316494], [2.049819, 3.613796, 14.003782], [6.154121, 0.985169, 13.283248], [-0.023019, 2.743901, 12.301919], [-0.037893, 0.00708, 11.342966], [6.156844, 1.837976, 10.442847], [0.000267, 3.657231, 9.598357], [-0.007273, 0.959813, 8.619743], [2.053439, 2.749934, 7.565558], [6.156892, -0.031193, 7.005353], [0.002934, 1.781505, 5.714343], [2.039728, 3.582914, 16.644651], [4.097174, 5.431911, 17.28665], [2.039996, 7.275078, 18.201196], [2.037437, 4.561703, 19.250015], [4.060104, 6.372171, 20.112839], [4.088768, 3.645883, 21.090083], [0.018604, 6.473219, 0.976555], [2.080968, 8.280005, 1.82496], [2.067256, 5.595037, 2.809952], [0.017259, 7.378116, 3.829303], [0.017502, 4.612833, 4.424389], [2.04471, 6.157073, 15.335639], [4.308524, 8.229749, 13.972661], [-0.003568, 5.472514, 13.361407], [2.04842, 7.324501, 12.467258], [2.050361, 4.612491, 11.40091], [0.030576, 6.412369, 10.508217], [2.051321, 8.233052, 9.653134], [2.050969, 5.540811, 8.651252], [4.103703, 7.329907, 7.635515], [-0.007252, 4.579787, 7.022273], [2.057998, 6.38945, 5.735767], [2.044598, -0.293698, 15.287524]]}}, {"cell": "clean Σ9(221) tilt boundary", "dft_version": "0.2.0", "k_mesh": [4, 4, 2], "energy_eV": -729973.9654584253, "stress_GPa": [[0.9094, 0.0, -0.0], [0.0, -0.1898, 0.0012], [-0.0, 0.0012, -0.1653]], "total_site_moment_bohr_magnetons": 0.0, "start_made_by": "relaxation in the learned potential PET-OMat", "start_angstrom": {"symbols": ["Ag", "Ag", "Ag", "Ag", "Ag", "Ag", "Ag", "Ag", "Ag", "Ag", "Ag", "Ag", "Ag", "Ag", "Ag", "Ag", "Ag", "Ag", "Ag", "Ag", "Ag", "Ag", "Ag", "Ag", "Ag", "Ag", "Ag", "Ag", "Ag", "Ag", "Ag", "Ag", "Ag", "Ag", "Ag", "Ag", "Ag", "Ag", "Ag", "Ag", "Ag", "Ag", "Ag", "Ag", "Ag", "Ag", "Ag", "Ag", "Ag", "Ag", "Ag", "Ag", "Ag", "Ag", "Ag", "Ag", "Ag", "Ag", "Ag", "Ag", "Ag", "Ag", "Ag", "Ag", "Ag", "Ag", "Ag", "Ag", "Ag", "Ag", "Ag", "Ag", "Ag", "Ag", "Ag", "Ag", "Ag", "Ag", "Ag", "Ag", "Ag", "Ag", "Ag", "Ag", "Ag", "Ag", "Ag", "Ag", "Ag", "Ag", "Ag", "Ag", "Ag", "Ag", "Ag", "Ag"], "cell": [[8.707596, 0.0, -0.0], [-0.0, 8.707596, -0.0], [0.0, -0.87076, 22.539511]], "positions": [[0.721107, 5.164327, 16.982692], [2.172373, 0.85327, 18.207372], [0.721107, 3.188183, 18.85959], [2.172373, 5.669962, 19.395938], [0.721107, -0.659623, 20.12996], [2.172373, 1.745143, 20.911504], [0.721107, 4.210205, 21.51801], [2.172373, 6.636723, 22.15543], [0.721107, 1.18628, 0.41057], [2.172373, 3.612797, 1.04799], [0.721107, 6.07786, 1.654497], [2.172373, 8.482626, 2.43604], [0.721107, 2.153041, 3.170062], [2.172373, 4.634819, 3.706411], [0.721107, 6.969732, 4.358628], [2.172373, 2.658675, 5.583309], [2.172373, 7.520952, 16.382705], [0.721107, 1.277627, 15.784224], [2.172373, 3.648886, 15.05628], [0.721107, 6.07953, 14.312937], [2.172373, -0.187838, 13.683051], [0.721107, 2.218915, 13.018023], [2.172373, 4.634779, 12.289835], [0.721107, 7.057175, 11.613167], [2.172373, 0.765828, 10.952833], [0.721107, 3.188224, 10.276165], [2.172373, 5.604088, 9.547977], [0.721107, 8.010841, 8.882949], [2.172373, 1.743473, 8.253064], [0.721107, 4.174116, 7.50972], [2.172373, 6.545376, 6.781776], [0.721107, 0.302051, 6.183296], [3.623639, 5.164327, 16.982692], [5.074905, 0.85327, 18.207372], [3.623639, 3.188183, 18.85959], [5.074905, 5.669962, 19.395938], [3.623639, -0.659623, 20.12996], [5.074905, 1.745143, 20.911504], [3.623639, 4.210205, 21.51801], [5.074905, 6.636723, 22.15543], [3.623639, 1.18628, 0.41057], [5.074905, 3.612797, 1.04799], [3.623639, 6.07786, 1.654497], [5.074905, 8.482626, 2.43604], [3.623639, 2.153041, 3.170062], [5.074905, 4.634819, 3.706411], [3.623639, 6.969732, 4.358628], [5.074905, 2.658675, 5.583309], [5.074905, 7.520952, 16.382705], [3.623639, 1.277627, 15.784224], [5.074905, 3.648886, 15.05628], [3.623639, 6.07953, 14.312937], [5.074905, -0.187838, 13.683051], [3.623639, 2.218915, 13.018023], [5.074905, 4.634779, 12.289835], [3.623639, 7.057175, 11.613167], [5.074905, 0.765828, 10.952833], [3.623639, 3.188224, 10.276165], [5.074905, 5.604088, 9.547977], [3.623639, 8.010841, 8.882949], [5.074905, 1.743473, 8.253064], [3.623639, 4.174116, 7.50972], [5.074905, 6.545376, 6.781776], [3.623639, 0.302051, 6.183296], [6.526171, 5.164327, 16.982692], [7.977437, 0.85327, 18.207372], [6.526171, 3.188183, 18.85959], [7.977437, 5.669962, 19.395938], [6.526171, -0.659623, 20.12996], [7.977437, 1.745143, 20.911504], [6.526171, 4.210205, 21.51801], [7.977437, 6.636723, 22.15543], [6.526171, 1.18628, 0.41057], [7.977437, 3.612797, 1.04799], [6.526171, 6.07786, 1.654497], [7.977437, 8.482626, 2.43604], [6.526171, 2.153041, 3.170062], [7.977437, 4.634819, 3.706411], [6.526171, 6.969732, 4.358628], [7.977437, 2.658675, 5.583309], [7.977437, 7.520952, 16.382705], [6.526171, 1.277627, 15.784224], [7.977437, 3.648886, 15.05628], [6.526171, 6.07953, 14.312937], [7.977437, -0.187838, 13.683051], [6.526171, 2.218915, 13.018023], [7.977437, 4.634779, 12.289835], [6.526171, 7.057175, 11.613167], [7.977437, 0.765828, 10.952833], [6.526171, 3.188224, 10.276165], [7.977437, 5.604088, 9.547977], [6.526171, 8.010841, 8.882949], [7.977437, 1.743473, 8.253064], [6.526171, 4.174116, 7.50972], [7.977437, 6.545376, 6.781776], [6.526171, 0.302051, 6.183296]]}, "relaxed_by_dft_angstrom": {"symbols": ["Ag", "Ag", "Ag", "Ag", "Ag", "Ag", "Ag", "Ag", "Ag", "Ag", "Ag", "Ag", "Ag", "Ag", "Ag", "Ag", "Ag", "Ag", "Ag", "Ag", "Ag", "Ag", "Ag", "Ag", "Ag", "Ag", "Ag", "Ag", "Ag", "Ag", "Ag", "Ag", "Ag", "Ag", "Ag", "Ag", "Ag", "Ag", "Ag", "Ag", "Ag", "Ag", "Ag", "Ag", "Ag", "Ag", "Ag", "Ag", "Ag", "Ag", "Ag", "Ag", "Ag", "Ag", "Ag", "Ag", "Ag", "Ag", "Ag", "Ag", "Ag", "Ag", "Ag", "Ag", "Ag", "Ag", "Ag", "Ag", "Ag", "Ag", "Ag", "Ag", "Ag", "Ag", "Ag", "Ag", "Ag", "Ag", "Ag", "Ag", "Ag", "Ag", "Ag", "Ag", "Ag", "Ag", "Ag", "Ag", "Ag", "Ag", "Ag", "Ag", "Ag", "Ag", "Ag", "Ag"], "cell": [[8.707596, 0.0, 0.0], [0.0, 8.707596, 0.0], [0.0, -0.87076, 22.539511]], "positions": [[0.721107, 5.164327, 16.982692], [2.172373, 0.85327, 18.207372], [0.721107, 3.188183, 18.85959], [2.172373, 5.669962, 19.395938], [0.721107, -0.659623, 20.12996], [2.172373, 1.745143, 20.911504], [0.721107, 4.210205, 21.51801], [2.172373, 6.636723, 22.15543], [0.721107, 1.18628, 0.41057], [2.172373, 3.612797, 1.04799], [0.721107, 6.07786, 1.654497], [2.172373, 8.482626, 2.43604], [0.721107, 2.153041, 3.170062], [2.172373, 4.634819, 3.706411], [0.721107, 6.969732, 4.358628], [2.172373, 2.658675, 5.583309], [2.172373, 7.520952, 16.382705], [0.721107, 1.277627, 15.784224], [2.172373, 3.648886, 15.05628], [0.721107, 6.07953, 14.312937], [2.172373, -0.187838, 13.683051], [0.721107, 2.218915, 13.018023], [2.172373, 4.634779, 12.289835], [0.721107, 7.057175, 11.613167], [2.172373, 0.765828, 10.952833], [0.721107, 3.188224, 10.276165], [2.172373, 5.604088, 9.547977], [0.721107, 8.010841, 8.882949], [2.172373, 1.743473, 8.253064], [0.721107, 4.174116, 7.50972], [2.172373, 6.545376, 6.781776], [0.721107, 0.302051, 6.183296], [3.623639, 5.164327, 16.982692], [5.074905, 0.85327, 18.207372], [3.623639, 3.188183, 18.85959], [5.074905, 5.669962, 19.395938], [3.623639, -0.659623, 20.12996], [5.074905, 1.745143, 20.911504], [3.623639, 4.210205, 21.51801], [5.074905, 6.636723, 22.15543], [3.623639, 1.18628, 0.41057], [5.074905, 3.612797, 1.04799], [3.623639, 6.07786, 1.654497], [5.074905, 8.482626, 2.43604], [3.623639, 2.153041, 3.170062], [5.074905, 4.634819, 3.706411], [3.623639, 6.969732, 4.358628], [5.074905, 2.658675, 5.583309], [5.074905, 7.520952, 16.382705], [3.623639, 1.277627, 15.784224], [5.074905, 3.648886, 15.05628], [3.623639, 6.07953, 14.312937], [5.074905, -0.187838, 13.683051], [3.623639, 2.218915, 13.018023], [5.074905, 4.634779, 12.289835], [3.623639, 7.057175, 11.613167], [5.074905, 0.765828, 10.952833], [3.623639, 3.188224, 10.276165], [5.074905, 5.604088, 9.547977], [3.623639, 8.010841, 8.882949], [5.074905, 1.743473, 8.253064], [3.623639, 4.174116, 7.50972], [5.074905, 6.545376, 6.781776], [3.623639, 0.302051, 6.183296], [6.526171, 5.164327, 16.982692], [7.977437, 0.85327, 18.207372], [6.526171, 3.188183, 18.85959], [7.977437, 5.669962, 19.395938], [6.526171, -0.659623, 20.12996], [7.977437, 1.745143, 20.911504], [6.526171, 4.210205, 21.51801], [7.977437, 6.636723, 22.15543], [6.526171, 1.18628, 0.41057], [7.977437, 3.612797, 1.04799], [6.526171, 6.07786, 1.654497], [7.977437, 8.482626, 2.43604], [6.526171, 2.153041, 3.170062], [7.977437, 4.634819, 3.706411], [6.526171, 6.969732, 4.358628], [7.977437, 2.658675, 5.583309], [7.977437, 7.520952, 16.382705], [6.526171, 1.277627, 15.784224], [7.977437, 3.648886, 15.05628], [6.526171, 6.07953, 14.312937], [7.977437, -0.187838, 13.683051], [6.526171, 2.218915, 13.018023], [7.977437, 4.634779, 12.289835], [6.526171, 7.057175, 11.613167], [7.977437, 0.765828, 10.952833], [6.526171, 3.188224, 10.276165], [7.977437, 5.604088, 9.547977], [6.526171, 8.010841, 8.882949], [7.977437, 1.743473, 8.253064], [6.526171, 4.174116, 7.50972], [7.977437, 6.545376, 6.781776], [6.526171, 0.302051, 6.183296]]}}, {"cell": "Σ9(221) tilt boundary with one Pt", "site": "in place of one Ag, 0.0 Å from site 8, with like sites only 2.90 Å apart, 12 neighbours at 2.80–2.89 Å and the next at 4.06", "energy_from_the_grain_eV": -0.03, "k_mesh": [4, 4, 2], "energy_eV": -734907.0154549379, "stress_GPa": [[1.0177, -0.0, -0.0], [-0.0, 0.0216, -0.0014], [-0.0, -0.0014, -0.0288]], "total_site_moment_bohr_magnetons": 0.0, "start_made_by": "relaxation in the learned potential PET-OMat", "start_angstrom": {"symbols": ["Ag", "Ag", "Ag", "Ag", "Ag", "Ag", "Ag", "Ag", "Ag", "Ag", "Ag", "Ag", "Ag", "Ag", "Ag", "Ag", "Ag", "Ag", "Ag", "Ag", "Ag", "Ag", "Ag", "Ag", "Ag", "Ag", "Ag", "Ag", "Ag", "Ag", "Ag", "Ag", "Ag", "Ag", "Ag", "Ag", "Ag", "Ag", "Ag", "Ag", "Ag", "Ag", "Ag", "Ag", "Ag", "Ag", "Ag", "Ag", "Ag", "Ag", "Ag", "Ag", "Ag", "Ag", "Ag", "Ag", "Ag", "Ag", "Ag", "Ag", "Ag", "Ag", "Ag", "Ag", "Ag", "Ag", "Ag", "Ag", "Ag", "Ag", "Ag", "Ag", "Ag", "Ag", "Ag", "Ag", "Ag", "Ag", "Ag", "Ag", "Ag", "Ag", "Ag", "Ag", "Ag", "Ag", "Ag", "Ag", "Ag", "Ag", "Ag", "Ag", "Pt", "Ag", "Ag", "Ag"], "cell": [[8.707596, 0.0, 0.0], [0.0, 8.707596, 0.0], [0.0, -0.87076, 22.539511]], "positions": [[0.721121, 5.165443, 16.982321], [2.17299, 0.862349, 18.208735], [0.721752, 3.196633, 18.868209], [2.172565, 5.67924, 19.397315], [0.722225, -0.649825, 20.13485], [2.173309, 1.754168, 20.917026], [0.721539, 4.22055, 21.526337], [2.172655, 6.646212, 22.162251], [0.722408, 1.19934, 0.417779], [2.173305, 3.626485, 1.055216], [0.720213, 6.088648, 1.668276], [2.172901, 8.495251, 2.442561], [0.718449, 2.1662, 3.180092], [2.17141, 4.645834, 3.720211], [0.723359, 6.993935, 4.370385], [2.181187, 2.650996, 5.58109], [2.174155, 7.52231, 16.386178], [0.721646, 1.279467, 15.782746], [2.172464, 3.651009, 15.054261], [0.722585, 6.081012, 14.310852], [2.173312, -0.188868, 13.688606], [0.722677, 2.221113, 13.014529], [2.166881, 4.629277, 12.276441], [0.723752, 7.062201, 11.614264], [2.18217, 0.765073, 10.966226], [0.711206, 3.176246, 10.260984], [2.165552, 5.613778, 9.54388], [0.709557, 8.032684, 8.88857], [2.163523, 1.737933, 8.259523], [0.713503, 4.141468, 7.530128], [2.165433, 6.527776, 6.789582], [0.705998, 0.300847, 6.225046], [3.624583, 5.165041, 16.982978], [5.076176, 0.862349, 18.208735], [3.624583, 3.196306, 18.868538], [5.076601, 5.67924, 19.397315], [3.624583, -0.650828, 20.134216], [5.075857, 1.754168, 20.917026], [3.624583, 4.222312, 21.524349], [5.076511, 6.646212, 22.162251], [3.624583, 1.196642, 0.415062], [5.075861, 3.626485, 1.055216], [3.624583, 6.0895, 1.665486], [5.076265, 8.495251, 2.442561], [3.624583, 2.165512, 3.169139], [5.077756, 4.645834, 3.720211], [3.624583, 6.980955, 4.369359], [5.067979, 2.650996, 5.58109], [5.075011, 7.52231, 16.386178], [3.624583, 1.278927, 15.784861], [5.076702, 3.651009, 15.054261], [3.624583, 6.073845, 14.308066], [5.075854, -0.188868, 13.688606], [3.624583, 2.222558, 13.020982], [5.082285, 4.629277, 12.276441], [3.624583, 7.051513, 11.614983], [5.066996, 0.765073, 10.966226], [3.624583, 3.192015, 10.271986], [5.083614, 5.613778, 9.54388], [3.624583, 8.012362, 8.89005], [5.085643, 1.737933, 8.259523], [3.624583, 4.164469, 7.514382], [5.083733, 6.527776, 6.789582], [3.624583, 0.293663, 6.200699], [6.528045, 5.165443, 16.982321], [7.978381, 0.861085, 18.20804], [6.527414, 3.196633, 18.868209], [7.978381, 5.680129, 19.398037], [6.526941, -0.649825, 20.13485], [7.978381, 1.753912, 20.918545], [6.527627, 4.22055, 21.526337], [7.978381, 6.646725, 22.162159], [6.526758, 1.19934, 0.417779], [7.978381, 3.62707, 1.059511], [6.528953, 6.088648, 1.668276], [7.978381, 8.495108, 2.440081], [6.530717, 2.1662, 3.180092], [7.978381, 4.641454, 3.735837], [6.525808, 6.993935, 4.370385], [7.978381, 2.645192, 5.606186], [7.978381, 7.525057, 16.379569], [6.52752, 1.279467, 15.782746], [7.978381, 3.65179, 15.051314], [6.526581, 6.081012, 14.310852], [7.978381, -0.182197, 13.673184], [6.52649, 2.221113, 13.014529], [7.978381, 4.637062, 12.282963], [6.525414, 7.062201, 11.614264], [7.978381, 0.775316, 10.941131], [6.53796, 3.176246, 10.260984], [7.978381, 5.619106, 9.552164], [6.539609, 8.032684, 8.88857], [7.978381, 1.745919, 8.261856], [6.535663, 4.141468, 7.530128], [7.978381, 6.51109, 6.782133], [6.543168, 0.300847, 6.225046]]}, "relaxed_by_dft_angstrom": {"symbols": ["Ag", "Ag", "Ag", "Ag", "Ag", "Ag", "Ag", "Ag", "Ag", "Ag", "Ag", "Ag", "Ag", "Ag", "Ag", "Ag", "Ag", "Ag", "Ag", "Ag", "Ag", "Ag", "Ag", "Ag", "Ag", "Ag", "Ag", "Ag", "Ag", "Ag", "Ag", "Ag", "Ag", "Ag", "Ag", "Ag", "Ag", "Ag", "Ag", "Ag", "Ag", "Ag", "Ag", "Ag", "Ag", "Ag", "Ag", "Ag", "Ag", "Ag", "Ag", "Ag", "Ag", "Ag", "Ag", "Ag", "Ag", "Ag", "Ag", "Ag", "Ag", "Ag", "Ag", "Ag", "Ag", "Ag", "Ag", "Ag", "Ag", "Ag", "Ag", "Ag", "Ag", "Ag", "Ag", "Ag", "Ag", "Ag", "Ag", "Ag", "Ag", "Ag", "Ag", "Ag", "Ag", "Ag", "Ag", "Ag", "Ag", "Ag", "Ag", "Ag", "Pt", "Ag", "Ag", "Ag"], "cell": [[8.707596, 0.0, 0.0], [0.0, 8.707596, 0.0], [0.0, -0.87076, 22.539511]], "positions": [[0.721121, 5.165443, 16.982321], [2.17299, 0.862349, 18.208735], [0.721752, 3.196633, 18.868209], [2.172565, 5.67924, 19.397315], [0.722225, -0.649825, 20.13485], [2.173309, 1.754168, 20.917026], [0.721539, 4.22055, 21.526337], [2.172655, 6.646212, 22.162251], [0.722408, 1.19934, 0.417779], [2.173305, 3.626485, 1.055216], [0.720213, 6.088648, 1.668276], [2.172901, 8.495251, 2.442561], [0.718449, 2.1662, 3.180092], [2.17141, 4.645834, 3.720211], [0.723359, 6.993935, 4.370385], [2.181187, 2.650996, 5.58109], [2.174155, 7.52231, 16.386178], [0.721646, 1.279467, 15.782746], [2.172464, 3.651009, 15.054261], [0.722585, 6.081012, 14.310852], [2.173312, -0.188868, 13.688606], [0.722677, 2.221113, 13.014529], [2.166881, 4.629277, 12.276441], [0.723752, 7.062201, 11.614264], [2.18217, 0.765073, 10.966226], [0.711206, 3.176246, 10.260984], [2.165552, 5.613778, 9.54388], [0.709557, 8.032684, 8.88857], [2.163523, 1.737933, 8.259523], [0.713503, 4.141468, 7.530128], [2.165433, 6.527776, 6.789582], [0.705998, 0.300847, 6.225046], [3.624583, 5.165041, 16.982978], [5.076176, 0.862349, 18.208735], [3.624583, 3.196306, 18.868538], [5.076601, 5.67924, 19.397315], [3.624583, -0.650828, 20.134216], [5.075857, 1.754168, 20.917026], [3.624583, 4.222312, 21.524349], [5.076511, 6.646212, 22.162251], [3.624583, 1.196642, 0.415062], [5.075861, 3.626485, 1.055216], [3.624583, 6.0895, 1.665486], [5.076265, 8.495251, 2.442561], [3.624583, 2.165512, 3.169139], [5.077756, 4.645834, 3.720211], [3.624583, 6.980955, 4.369359], [5.067979, 2.650996, 5.58109], [5.075011, 7.52231, 16.386178], [3.624583, 1.278927, 15.784861], [5.076702, 3.651009, 15.054261], [3.624583, 6.073845, 14.308066], [5.075854, -0.188868, 13.688606], [3.624583, 2.222558, 13.020982], [5.082285, 4.629277, 12.276441], [3.624583, 7.051513, 11.614983], [5.066996, 0.765073, 10.966226], [3.624583, 3.192015, 10.271986], [5.083614, 5.613778, 9.54388], [3.624583, 8.012362, 8.89005], [5.085643, 1.737933, 8.259523], [3.624583, 4.164469, 7.514382], [5.083733, 6.527776, 6.789582], [3.624583, 0.293663, 6.200699], [6.528045, 5.165443, 16.982321], [7.978381, 0.861085, 18.20804], [6.527414, 3.196633, 18.868209], [7.978381, 5.680129, 19.398037], [6.526941, -0.649825, 20.13485], [7.978381, 1.753912, 20.918545], [6.527627, 4.22055, 21.526337], [7.978381, 6.646725, 22.162159], [6.526758, 1.19934, 0.417779], [7.978381, 3.62707, 1.059511], [6.528953, 6.088648, 1.668276], [7.978381, 8.495108, 2.440081], [6.530717, 2.1662, 3.180092], [7.978381, 4.641454, 3.735837], [6.525808, 6.993935, 4.370385], [7.978381, 2.645192, 5.606186], [7.978381, 7.525057, 16.379569], [6.52752, 1.279467, 15.782746], [7.978381, 3.65179, 15.051314], [6.526581, 6.081012, 14.310852], [7.978381, -0.182197, 13.673184], [6.52649, 2.221113, 13.014529], [7.978381, 4.637062, 12.282963], [6.525414, 7.062201, 11.614264], [7.978381, 0.775316, 10.941131], [6.53796, 3.176246, 10.260984], [7.978381, 5.619106, 9.552164], [6.539609, 8.032684, 8.88857], [7.978381, 1.745919, 8.261856], [6.535663, 4.141468, 7.530128], [7.978381, 6.51109, 6.782133], [6.543168, 0.300847, 6.225046]]}}, {"cell": "Σ9(221) tilt boundary with one Pt", "site": "in place of one Ag, 0.0 Å from site 1, with like sites only 2.90 Å apart, 10 neighbours at 2.70–2.89 Å and the next at 4.01", "energy_from_the_grain_eV": 0.009, "k_mesh": [4, 4, 2], "energy_eV": -734906.973848123, "stress_GPa": [[1.0208, -0.0, -0.0], [-0.0, -0.0602, -0.0748], [-0.0, -0.0748, 0.0799]], "total_site_moment_bohr_magnetons": 0.0, "start_made_by": "relaxation in the learned potential PET-OMat", "start_angstrom": {"symbols": ["Ag", "Ag", "Ag", "Ag", "Ag", "Ag", "Ag", "Ag", "Ag", "Ag", "Ag", "Ag", "Ag", "Ag", "Ag", "Pt", "Ag", "Ag", "Ag", "Ag", "Ag", "Ag", "Ag", "Ag", "Ag", "Ag", "Ag", "Ag", "Ag", "Ag", "Ag", "Ag", "Ag", "Ag", "Ag", "Ag", "Ag", "Ag", "Ag", "Ag", "Ag", "Ag", "Ag", "Ag", "Ag", "Ag", "Ag", "Ag", "Ag", "Ag", "Ag", "Ag", "Ag", "Ag", "Ag", "Ag", "Ag", "Ag", "Ag", "Ag", "Ag", "Ag", "Ag", "Ag", "Ag", "Ag", "Ag", "Ag", "Ag", "Ag", "Ag", "Ag", "Ag", "Ag", "Ag", "Ag", "Ag", "Ag", "Ag", "Ag", "Ag", "Ag", "Ag", "Ag", "Ag", "Ag", "Ag", "Ag", "Ag", "Ag", "Ag", "Ag", "Ag", "Ag", "Ag", "Ag"], "cell": [[8.707596, 0.0, 0.0], [0.0, 8.707596, 0.0], [0.0, -0.87076, 22.539511]], "positions": [[0.722734, 5.164931, 16.989706], [2.173317, 0.858259, 18.214123], [0.722815, 3.191068, 18.876442], [2.173317, 5.668507, 19.410073], [0.722219, -0.657717, 20.140205], [2.173317, 1.744236, 20.931057], [0.722956, 4.203439, 21.539537], [2.173317, 6.63778, 22.167803], [0.721829, 1.190359, 0.431239], [2.173317, 3.606569, 1.08964], [0.72909, 6.066537, 1.67253], [2.173317, 8.47256, 2.438282], [0.739281, 2.127887, 3.229457], [2.173317, 4.618071, 3.779281], [0.719656, 6.967372, 4.360522], [2.173317, 2.643556, 5.616363], [2.173317, 7.524284, 16.384772], [0.722451, 1.280478, 15.784798], [2.173317, 3.655184, 15.054928], [0.722451, 6.083966, 14.312965], [2.173317, -0.181609, 13.67917], [0.72234, 2.227572, 13.014879], [2.173317, 4.644113, 12.282814], [0.721613, 7.06568, 11.60697], [2.173317, 0.779772, 10.944612], [0.721682, 3.202732, 10.265403], [2.173317, 5.617981, 9.536432], [0.720593, 8.028249, 8.876152], [2.173317, 1.752164, 8.250994], [0.73675, 4.1852, 7.471262], [2.173317, 6.574607, 6.780983], [0.732207, 0.327138, 6.15252], [3.6239, 5.164931, 16.989706], [5.075172, 0.856832, 18.212111], [3.623819, 3.191068, 18.876442], [5.075291, 5.668526, 19.407757], [3.624415, -0.657717, 20.140205], [5.075825, 1.74265, 20.922889], [3.623679, 4.203439, 21.539537], [5.073747, 6.632904, 22.166401], [3.624806, 1.190359, 0.431239], [5.072826, 3.59863, 1.0702], [3.617544, 6.066537, 1.67253], [5.076169, 8.48005, 2.439304], [3.607353, 2.127887, 3.229457], [5.081184, 4.636548, 3.709926], [3.626978, 6.967372, 4.360522], [5.062707, 2.674725, 5.592112], [5.075407, 7.523473, 16.383813], [3.624183, 1.280478, 15.784798], [5.075721, 3.65441, 15.056501], [3.624184, 6.083966, 14.312965], [5.076284, -0.183398, 13.681076], [3.624294, 2.227572, 13.014879], [5.075195, 4.643292, 12.285091], [3.625021, 7.06568, 11.60697], [5.07522, 0.775539, 10.953426], [3.624952, 3.202732, 10.265403], [5.069194, 5.607803, 9.530386], [3.626041, 8.028249, 8.876152], [5.079571, 1.755371, 8.256156], [3.609885, 4.1852, 7.471262], [5.071977, 6.576484, 6.785748], [3.614427, 0.327138, 6.15252], [6.527115, 5.166411, 16.989299], [7.979058, 0.856832, 18.212111], [6.527115, 3.190253, 18.871257], [7.978939, 5.668526, 19.407757], [6.527115, -0.660014, 20.13739], [7.978406, 1.74265, 20.922889], [6.527115, 4.202531, 21.533493], [7.980483, 6.632904, 22.166401], [6.527115, 1.182811, 0.418438], [7.981405, 3.59863, 1.0702], [6.527115, 6.072237, 1.661829], [7.978061, 8.48005, 2.439304], [6.527115, 2.144841, 3.188397], [7.973047, 4.636548, 3.709926], [6.527115, 6.975752, 4.365169], [7.991523, 2.674725, 5.592112], [7.978823, 7.523473, 16.383813], [6.527115, 1.280235, 15.785933], [7.978509, 3.65441, 15.056501], [6.527115, 6.084198, 14.313451], [7.977946, -0.183398, 13.681076], [6.527115, 2.226147, 13.01795], [7.979035, 4.643292, 12.285091], [6.527115, 7.059715, 11.604641], [7.979011, 0.775539, 10.953426], [6.527115, 3.200861, 10.273858], [7.985036, 5.607803, 9.530386], [6.527115, 8.022853, 8.883872], [7.97466, 1.755371, 8.256156], [6.527115, 4.192332, 7.49657], [7.982254, 6.576484, 6.785748], [6.527115, 0.323524, 6.178949]]}, "relaxed_by_dft_angstrom": {"symbols": ["Ag", "Ag", "Ag", "Ag", "Ag", "Ag", "Ag", "Ag", "Ag", "Ag", "Ag", "Ag", "Ag", "Ag", "Ag", "Pt", "Ag", "Ag", "Ag", "Ag", "Ag", "Ag", "Ag", "Ag", "Ag", "Ag", "Ag", "Ag", "Ag", "Ag", "Ag", "Ag", "Ag", "Ag", "Ag", "Ag", "Ag", "Ag", "Ag", "Ag", "Ag", "Ag", "Ag", "Ag", "Ag", "Ag", "Ag", "Ag", "Ag", "Ag", "Ag", "Ag", "Ag", "Ag", "Ag", "Ag", "Ag", "Ag", "Ag", "Ag", "Ag", "Ag", "Ag", "Ag", "Ag", "Ag", "Ag", "Ag", "Ag", "Ag", "Ag", "Ag", "Ag", "Ag", "Ag", "Ag", "Ag", "Ag", "Ag", "Ag", "Ag", "Ag", "Ag", "Ag", "Ag", "Ag", "Ag", "Ag", "Ag", "Ag", "Ag", "Ag", "Ag", "Ag", "Ag", "Ag"], "cell": [[8.707596, 0.0, 0.0], [0.0, 8.707596, 0.0], [0.0, -0.87076, 22.539511]], "positions": [[0.722734, 5.164931, 16.989706], [2.173317, 0.858259, 18.214123], [0.722815, 3.191068, 18.876442], [2.173317, 5.668507, 19.410073], [0.722219, -0.657717, 20.140205], [2.173317, 1.744236, 20.931057], [0.722956, 4.203439, 21.539537], [2.173317, 6.63778, 22.167803], [0.721829, 1.190359, 0.431239], [2.173317, 3.606569, 1.08964], [0.72909, 6.066537, 1.67253], [2.173317, 8.47256, 2.438282], [0.739281, 2.127887, 3.229457], [2.173317, 4.618071, 3.779281], [0.719656, 6.967372, 4.360522], [2.173317, 2.643556, 5.616363], [2.173317, 7.524284, 16.384772], [0.722451, 1.280478, 15.784798], [2.173317, 3.655184, 15.054928], [0.722451, 6.083966, 14.312965], [2.173317, -0.181609, 13.67917], [0.72234, 2.227572, 13.014879], [2.173317, 4.644113, 12.282814], [0.721613, 7.06568, 11.60697], [2.173317, 0.779772, 10.944612], [0.721682, 3.202732, 10.265403], [2.173317, 5.617981, 9.536432], [0.720593, 8.028249, 8.876152], [2.173317, 1.752164, 8.250994], [0.73675, 4.1852, 7.471262], [2.173317, 6.574607, 6.780983], [0.732207, 0.327138, 6.15252], [3.6239, 5.164931, 16.989706], [5.075172, 0.856832, 18.212111], [3.623819, 3.191068, 18.876442], [5.075291, 5.668526, 19.407757], [3.624415, -0.657717, 20.140205], [5.075825, 1.74265, 20.922889], [3.623679, 4.203439, 21.539537], [5.073747, 6.632904, 22.166401], [3.624806, 1.190359, 0.431239], [5.072826, 3.59863, 1.0702], [3.617544, 6.066537, 1.67253], [5.076169, 8.48005, 2.439304], [3.607353, 2.127887, 3.229457], [5.081184, 4.636548, 3.709926], [3.626978, 6.967372, 4.360522], [5.062707, 2.674725, 5.592112], [5.075407, 7.523473, 16.383813], [3.624183, 1.280478, 15.784798], [5.075721, 3.65441, 15.056501], [3.624184, 6.083966, 14.312965], [5.076284, -0.183398, 13.681076], [3.624294, 2.227572, 13.014879], [5.075195, 4.643292, 12.285091], [3.625021, 7.06568, 11.60697], [5.07522, 0.775539, 10.953426], [3.624952, 3.202732, 10.265403], [5.069194, 5.607803, 9.530386], [3.626041, 8.028249, 8.876152], [5.079571, 1.755371, 8.256156], [3.609885, 4.1852, 7.471262], [5.071977, 6.576484, 6.785748], [3.614427, 0.327138, 6.15252], [6.527115, 5.166411, 16.989299], [7.979058, 0.856832, 18.212111], [6.527115, 3.190253, 18.871257], [7.978939, 5.668526, 19.407757], [6.527115, -0.660014, 20.13739], [7.978406, 1.74265, 20.922889], [6.527115, 4.202531, 21.533493], [7.980483, 6.632904, 22.166401], [6.527115, 1.182811, 0.418438], [7.981405, 3.59863, 1.0702], [6.527115, 6.072237, 1.661829], [7.978061, 8.48005, 2.439304], [6.527115, 2.144841, 3.188397], [7.973047, 4.636548, 3.709926], [6.527115, 6.975752, 4.365169], [7.991523, 2.674725, 5.592112], [7.978823, 7.523473, 16.383813], [6.527115, 1.280235, 15.785933], [7.978509, 3.65441, 15.056501], [6.527115, 6.084198, 14.313451], [7.977946, -0.183398, 13.681076], [6.527115, 2.226147, 13.01795], [7.979035, 4.643292, 12.285091], [6.527115, 7.059715, 11.604641], [7.979011, 0.775539, 10.953426], [6.527115, 3.200861, 10.273858], [7.985036, 5.607803, 9.530386], [6.527115, 8.022853, 8.883872], [7.97466, 1.755371, 8.256156], [6.527115, 4.192332, 7.49657], [7.982254, 6.576484, 6.785748], [6.527115, 0.323524, 6.178949]]}}, {"cell": "Σ9(221) tilt boundary with one Pt", "site": "in place of one Ag, 0.1 Å from site 7, with like sites only 2.90 Å apart, 11 neighbours at 2.82–2.90 Å and the next at 4.06", "energy_from_the_grain_eV": 0.025, "k_mesh": [4, 4, 2], "energy_eV": -734906.958630229, "stress_GPa": [[1.0765, -0.0, -0.0], [-0.0, 0.0704, -0.0365], [-0.0, -0.0365, 0.0767]], "total_site_moment_bohr_magnetons": 0.0, "start_made_by": "relaxation in the learned potential PET-OMat", "start_angstrom": {"symbols": ["Ag", "Ag", "Ag", "Ag", "Ag", "Ag", "Ag", "Ag", "Ag", "Ag", "Ag", "Ag", "Ag", "Ag", "Ag", "Ag", "Ag", "Ag", "Ag", "Ag", "Ag", "Ag", "Ag", "Ag", "Ag", "Ag", "Ag", "Ag", "Ag", "Pt", "Ag", "Ag", "Ag", "Ag", "Ag", "Ag", "Ag", "Ag", "Ag", "Ag", "Ag", "Ag", "Ag", "Ag", "Ag", "Ag", "Ag", "Ag", "Ag", "Ag", "Ag", "Ag", "Ag", "Ag", "Ag", "Ag", "Ag", "Ag", "Ag", "Ag", "Ag", "Ag", "Ag", "Ag", "Ag", "Ag", "Ag", "Ag", "Ag", "Ag", "Ag", "Ag", "Ag", "Ag", "Ag", "Ag", "Ag", "Ag", "Ag", "Ag", "Ag", "Ag", "Ag", "Ag", "Ag", "Ag", "Ag", "Ag", "Ag", "Ag", "Ag", "Ag", "Ag", "Ag", "Ag", "Ag"], "cell": [[8.707596, 0.0, 0.0], [0.0, 8.707596, 0.0], [0.0, -0.87076, 22.539511]], "positions": [[0.722051, 5.163713, 16.984063], [2.172778, 0.86362, 18.205409], [0.722051, 3.194565, 18.869584], [2.173598, 5.675623, 19.399447], [0.722051, -0.652309, 20.129555], [2.17338, 1.747941, 20.91869], [0.722051, 4.213813, 21.524513], [2.174237, 6.645678, 22.156437], [0.722051, 1.192797, 0.420016], [2.173448, 3.611858, 1.058447], [0.722051, 6.087427, 1.649339], [2.174692, 8.492535, 2.439422], [0.722051, 2.152689, 3.20139], [2.173903, 4.647025, 3.694311], [0.722051, 6.983108, 4.346259], [2.150721, 2.730258, 5.62459], [2.173147, 7.521931, 16.387014], [0.722051, 1.276688, 15.775868], [2.172628, 3.648381, 15.055835], [0.722051, 6.081148, 14.314076], [2.173054, -0.187662, 13.681514], [0.722051, 2.224074, 13.001542], [2.173731, 4.637639, 12.292024], [0.722051, 7.063214, 11.610038], [2.174575, 0.765611, 10.949011], [0.722051, 3.198437, 10.269516], [2.166937, 5.609359, 9.547562], [0.722051, 8.01848, 8.867291], [2.16736, 1.753902, 8.256272], [0.722051, 4.156168, 7.595344], [2.149835, 6.484013, 6.763602], [0.722051, 0.305265, 6.171342], [3.624338, 5.163151, 16.985592], [5.075849, 0.864104, 18.207449], [3.624397, 3.194443, 18.871685], [5.075849, 5.675345, 19.401182], [3.625141, -0.65122, 20.130973], [5.075849, 1.749168, 20.921783], [3.625076, 4.213527, 21.528968], [5.075849, 6.645718, 22.158685], [3.625357, 1.194904, 0.423495], [5.075849, 3.612312, 1.069228], [3.626819, 6.086542, 1.657725], [5.075849, 8.493061, 2.443638], [3.617291, 2.151538, 3.213664], [5.075849, 4.639546, 3.718589], [3.623634, 6.977679, 4.363544], [5.075849, 2.670918, 5.608915], [5.075849, 7.521795, 16.388692], [3.625269, 1.274457, 15.780624], [5.075849, 3.64788, 15.058042], [3.624032, 6.081465, 14.316078], [5.075849, -0.194104, 13.679153], [3.624494, 2.216377, 13.019159], [5.075849, 4.638711, 12.298471], [3.620055, 7.05409, 11.604739], [5.075849, 0.757016, 10.951154], [3.631819, 3.187564, 10.290332], [5.075849, 5.614195, 9.55432], [3.615286, 8.015044, 8.866816], [5.075849, 1.740163, 8.260548], [3.617309, 4.17711, 7.541318], [5.075849, 6.548943, 6.780234], [3.60535, 0.312684, 6.179187], [6.527361, 5.163151, 16.985592], [7.978921, 0.86362, 18.205409], [6.527301, 3.194443, 18.871685], [7.9781, 5.675623, 19.399447], [6.526557, -0.65122, 20.130973], [7.978318, 1.747941, 20.91869], [6.526622, 4.213527, 21.528968], [7.977461, 6.645678, 22.156437], [6.526342, 1.194904, 0.423495], [7.978251, 3.611858, 1.058447], [6.524879, 6.086542, 1.657725], [7.977007, 8.492535, 2.439422], [6.534407, 2.151538, 3.213664], [7.977795, 4.647025, 3.694311], [6.528064, 6.977679, 4.363544], [8.000977, 2.730258, 5.62459], [7.978552, 7.521931, 16.387014], [6.526429, 1.274457, 15.780624], [7.97907, 3.648381, 15.055835], [6.527667, 6.081465, 14.316078], [7.978645, -0.187662, 13.681514], [6.527204, 2.216377, 13.019159], [7.977968, 4.637639, 12.292024], [6.531644, 7.05409, 11.604739], [7.977124, 0.765611, 10.949011], [6.519879, 3.187564, 10.290332], [7.984762, 5.609359, 9.547562], [6.536412, 8.015044, 8.866816], [7.984338, 1.753902, 8.256272], [6.534389, 4.17711, 7.541318], [8.001863, 6.484013, 6.763602], [6.546349, 0.312684, 6.179187]]}, "relaxed_by_dft_angstrom": {"symbols": ["Ag", "Ag", "Ag", "Ag", "Ag", "Ag", "Ag", "Ag", "Ag", "Ag", "Ag", "Ag", "Ag", "Ag", "Ag", "Ag", "Ag", "Ag", "Ag", "Ag", "Ag", "Ag", "Ag", "Ag", "Ag", "Ag", "Ag", "Ag", "Ag", "Pt", "Ag", "Ag", "Ag", "Ag", "Ag", "Ag", "Ag", "Ag", "Ag", "Ag", "Ag", "Ag", "Ag", "Ag", "Ag", "Ag", "Ag", "Ag", "Ag", "Ag", "Ag", "Ag", "Ag", "Ag", "Ag", "Ag", "Ag", "Ag", "Ag", "Ag", "Ag", "Ag", "Ag", "Ag", "Ag", "Ag", "Ag", "Ag", "Ag", "Ag", "Ag", "Ag", "Ag", "Ag", "Ag", "Ag", "Ag", "Ag", "Ag", "Ag", "Ag", "Ag", "Ag", "Ag", "Ag", "Ag", "Ag", "Ag", "Ag", "Ag", "Ag", "Ag", "Ag", "Ag", "Ag", "Ag"], "cell": [[8.707596, 0.0, 0.0], [0.0, 8.707596, 0.0], [0.0, -0.87076, 22.539511]], "positions": [[0.722051, 5.168442, 16.984899], [2.172929, 0.865278, 18.211749], [0.722051, 3.199175, 18.857682], [2.174129, 5.686537, 19.397965], [0.722051, -0.655796, 20.125425], [2.172981, 1.752571, 20.914559], [0.722051, 4.215924, 21.520446], [2.173817, 6.644994, 22.162701], [0.722051, 1.192932, 0.413159], [2.173119, 3.608754, 1.065247], [0.722051, 6.08083, 1.655086], [2.174406, 8.494312, 2.442661], [0.722051, 2.140815, 3.204797], [2.173664, 4.64339, 3.710612], [0.722051, 6.980082, 4.343298], [2.151888, 2.721273, 5.621952], [2.173123, 7.525487, 16.400273], [0.722051, 1.280672, 15.782876], [2.171785, 3.643817, 15.067465], [0.722051, 6.084879, 14.318295], [2.172235, -0.184851, 13.68767], [0.722051, 2.226008, 13.00135], [2.174251, 4.635239, 12.298335], [0.722051, 7.061387, 11.610466], [2.174253, 0.765717, 10.947542], [0.722051, 3.200466, 10.262503], [2.167324, 5.606583, 9.548802], [0.722051, 8.016692, 8.861507], [2.167597, 1.751104, 8.252457], [0.722051, 4.160757, 7.577279], [2.150591, 6.486236, 6.759524], [0.722051, 0.304424, 6.159701], [3.623959, 5.165315, 16.986071], [5.075849, 0.865077, 18.213084], [3.624476, 3.197759, 18.859947], [5.075849, 5.686771, 19.397495], [3.625158, -0.655038, 20.127753], [5.075849, 1.753589, 20.9175], [3.625345, 4.214659, 21.524488], [5.075849, 6.643682, 22.16539], [3.625266, 1.194308, 0.416233], [5.075849, 3.608545, 1.074863], [3.625851, 6.08104, 1.662855], [5.075849, 8.497066, 2.447185], [3.617665, 2.141923, 3.213869], [5.075849, 4.637925, 3.730882], [3.623877, 6.977804, 4.358923], [5.075849, 2.666583, 5.60687], [5.075849, 7.524, 16.403372], [3.625679, 1.279423, 15.787069], [5.075849, 3.644939, 15.069392], [3.623941, 6.085852, 14.32037], [5.075849, -0.190966, 13.686206], [3.625012, 2.219419, 13.016811], [5.075849, 4.638293, 12.304077], [3.620116, 7.054633, 11.606022], [5.075849, 0.755959, 10.948537], [3.631207, 3.189131, 10.282066], [5.075849, 5.609413, 9.554388], [3.615089, 8.010995, 8.858684], [5.075849, 1.739642, 8.256131], [3.618419, 4.182047, 7.526715], [5.075849, 6.545476, 6.775177], [3.605656, 0.311536, 6.166345], [6.527739, 5.165315, 16.986071], [7.978769, 0.865278, 18.211749], [6.527222, 3.197759, 18.859947], [7.97757, 5.686537, 19.397965], [6.52654, -0.655038, 20.127753], [7.978717, 1.752571, 20.914559], [6.526354, 4.214659, 21.524488], [7.977882, 6.644994, 22.162701], [6.526433, 1.194308, 0.416233], [7.97858, 3.608754, 1.065247], [6.525848, 6.08104, 1.662855], [7.977292, 8.494312, 2.442661], [6.534034, 2.141923, 3.213869], [7.978035, 4.64339, 3.710612], [6.527821, 6.977804, 4.358923], [7.99981, 2.721273, 5.621952], [7.978575, 7.525487, 16.400273], [6.526019, 1.279423, 15.787069], [7.979913, 3.643817, 15.067465], [6.527757, 6.085852, 14.32037], [7.979463, -0.184851, 13.68767], [6.526686, 2.219419, 13.016811], [7.977447, 4.635239, 12.298335], [6.531582, 7.054633, 11.606022], [7.977445, 0.765717, 10.947542], [6.520491, 3.189131, 10.282066], [7.984375, 5.606583, 9.548802], [6.536609, 8.010995, 8.858684], [7.984101, 1.751104, 8.252457], [6.53328, 4.182047, 7.526715], [8.001107, 6.486236, 6.759524], [6.546042, 0.311536, 6.166345]]}}, {"cell": "clean Σ5(100) twist boundary", "dft_version": "0.2.0", "k_mesh": [4, 4, 2], "energy_eV": -760389.0121489483, "stress_GPa": [[1.06, -0.0286, 0.0035], [-0.0286, 1.1029, 0.0017], [0.0035, 0.0017, 0.3469]], "total_site_moment_bohr_magnetons": 0.0, "start_made_by": "relaxation in the learned potential PET-OMat", "start_angstrom": {"symbols": ["Ag", "Ag", "Ag", "Ag", "Ag", "Ag", "Ag", "Ag", "Ag", "Ag", "Ag", "Ag", "Ag", "Ag", "Ag", "Ag", "Ag", "Ag", "Ag", "Ag", "Ag", "Ag", "Ag", "Ag", "Ag", "Ag", "Ag", "Ag", "Ag", "Ag", "Ag", "Ag", "Ag", "Ag", "Ag", "Ag", "Ag", "Ag", "Ag", "Ag", "Ag", "Ag", "Ag", "Ag", "Ag", "Ag", "Ag", "Ag", "Ag", "Ag", "Ag", "Ag", "Ag", "Ag", "Ag", "Ag", "Ag", "Ag", "Ag", "Ag", "Ag", "Ag", "Ag", "Ag", "Ag", "Ag", "Ag", "Ag", "Ag", "Ag", "Ag", "Ag", "Ag", "Ag", "Ag", "Ag", "Ag", "Ag", "Ag", "Ag", "Ag", "Ag", "Ag", "Ag", "Ag", "Ag", "Ag", "Ag", "Ag", "Ag", "Ag", "Ag", "Ag", "Ag", "Ag", "Ag", "Ag", "Ag", "Ag", "Ag"], "cell": [[8.707596, -2.902532, 0.0], [2.902532, 8.707596, 0.0], [2.322026, 1.161013, 21.199068]], "positions": [[11.021211, 4.079211, 16.88076], [5.206446, 4.1582, 17.155065], [5.296016, 6.994522, 17.153913], [2.237293, 1.16633, 17.154943], [11.03289, 1.100667, 17.155405], [12.455213, 5.500447, 19.139728], [6.668747, 5.534104, 19.210138], [9.589259, 2.657854, 19.149111], [3.795747, 2.606174, 19.139265], [3.732892, 5.552141, 19.139755], [-0.008127, 0.016319, 0.010571], [8.709951, 0.014754, 0.010355], [8.705249, 2.922838, 0.026208], [5.210651, 4.075877, 21.194002], [2.883923, 5.822948, 0.010787], [1.460686, 1.498269, 2.080482], [10.183007, 1.446574, 2.080454], [10.120153, 4.392542, 2.080945], [4.32664, 4.340861, 2.071099], [7.247153, 1.464612, 2.010072], [2.894688, 2.919504, 4.33945], [2.883009, 5.898048, 4.064805], [11.678606, 5.832385, 4.065267], [8.619883, 0.004194, 4.066297], [8.709453, 2.840515, 4.065145], [4.288993, 7.327638, 14.664679], [9.570921, -0.274099, 14.938984], [9.044216, 3.734495, 14.664339], [11.366513, 2.102775, 14.664801], [4.868726, 3.152712, 14.665831], [9.279566, 1.719918, 12.680479], [2.859581, 2.92118, 12.670633], [11.018485, 4.080808, 12.609606], [4.670999, 5.236505, 12.680016], [12.765568, 6.440314, 12.679989], [11.311748, 2.048092, 10.610105], [4.931215, 3.218429, 10.609889], [4.352328, 7.274881, 10.625742], [9.563571, -0.276166, 10.594468], [8.984685, 3.780286, 10.610321], [4.636334, 5.278797, 8.539731], [1.150331, 0.558401, 8.540221], [9.2449, 1.762211, 8.540194], [2.897414, 2.917907, 8.610604], [11.056318, 4.077535, 8.549577], [9.626907, -0.328923, 6.555531], [9.047174, 3.846004, 6.554378], [2.549387, 4.89594, 6.555409], [4.871683, 3.26422, 6.555871], [4.344979, 7.272814, 6.281226], [5.216147, 1.176679, 16.88076], [11.01151, 7.060732, 17.155065], [8.198548, 1.189458, 17.153913], [8.042357, 4.068862, 17.154943], [8.130358, 6.905731, 17.155405], [6.650149, 2.597915, 19.139728], [9.571279, -0.27096, 19.210138], [6.686728, 8.462918, 19.149111], [9.600811, 5.508705, 19.139265], [6.635424, -0.252923, 19.139755], [5.796937, 2.918851, 0.010571], [5.807419, 5.819818, 0.010355], [2.900185, 0.020306, 0.026208], [11.015715, 6.978409, 21.194002], [5.786455, 0.017884, 0.010787], [7.26575, 4.400801, 2.080482], [7.280476, 7.251638, 2.080454], [4.315089, 1.49001, 2.080945], [7.229172, -1.464203, 2.071099], [4.344621, 7.269675, 2.010072], [8.699752, 5.822036, 4.33945], [5.785541, 0.092984, 4.064805], [5.873543, 2.929853, 4.065267], [5.717351, 5.809258, 4.066297], [2.904389, -0.062016, 4.065145], [7.191525, 1.522574, 14.664679], [6.668389, 5.530965, 14.938984], [3.239152, 0.831964, 14.664339], [8.463981, 7.907839, 14.664801], [10.673789, 6.055243, 14.665831], [6.377034, 7.524982, 12.680479], [8.664645, 5.823712, 12.670633], [5.213421, 1.178276, 12.609606], [7.573531, -0.568559, 12.680016], [6.960504, 3.537782, 12.679989], [5.506684, -0.85444, 10.610105], [10.736278, 6.120961, 10.609889], [7.25486, 1.469817, 10.625742], [6.661039, 5.528898, 10.594468], [3.179621, 0.877754, 10.610321], [7.538866, -0.526266, 8.539731], [6.955395, 3.460933, 8.540221], [6.342368, 7.567275, 8.540194], [8.702478, 5.820439, 8.610604], [5.251254, 1.175003, 8.549577], [6.724375, 5.476141, 6.555531], [3.24211, 0.943472, 6.554378], [5.451919, -0.909124, 6.555409], [10.676747, 6.166752, 6.555871], [7.247511, 1.46775, 6.281226]]}, "relaxed_by_dft_angstrom": {"symbols": ["Ag", "Ag", "Ag", "Ag", "Ag", "Ag", "Ag", "Ag", "Ag", "Ag", "Ag", "Ag", "Ag", "Ag", "Ag", "Ag", "Ag", "Ag", "Ag", "Ag", "Ag", "Ag", "Ag", "Ag", "Ag", "Ag", "Ag", "Ag", "Ag", "Ag", "Ag", "Ag", "Ag", "Ag", "Ag", "Ag", "Ag", "Ag", "Ag", "Ag", "Ag", "Ag", "Ag", "Ag", "Ag", "Ag", "Ag", "Ag", "Ag", "Ag", "Ag", "Ag", "Ag", "Ag", "Ag", "Ag", "Ag", "Ag", "Ag", "Ag", "Ag", "Ag", "Ag", "Ag", "Ag", "Ag", "Ag", "Ag", "Ag", "Ag", "Ag", "Ag", "Ag", "Ag", "Ag", "Ag", "Ag", "Ag", "Ag", "Ag", "Ag", "Ag", "Ag", "Ag", "Ag", "Ag", "Ag", "Ag", "Ag", "Ag", "Ag", "Ag", "Ag", "Ag", "Ag", "Ag", "Ag", "Ag", "Ag", "Ag"], "cell": [[8.707596, -2.902532, 0.0], [2.902532, 8.707596, 0.0], [2.322026, 1.161013, 21.199068]], "positions": [[11.021211, 4.079211, 16.88076], [5.206446, 4.1582, 17.155065], [5.296016, 6.994522, 17.153913], [2.237293, 1.16633, 17.154943], [11.03289, 1.100667, 17.155405], [12.455213, 5.500447, 19.139728], [6.668747, 5.534104, 19.210138], [9.58926, 2.657854, 19.149111], [3.795747, 2.606173, 19.139265], [3.732892, 5.552141, 19.139755], [-0.008127, 0.016319, 0.010571], [8.709951, 0.014754, 0.010355], [8.705249, 2.922838, 0.026208], [5.210651, 4.075877, 21.194002], [2.883923, 5.822948, 0.010787], [1.460686, 1.498269, 2.080482], [10.183007, 1.446574, 2.080455], [10.120153, 4.392542, 2.080945], [4.32664, 4.340861, 2.071099], [7.247153, 1.464611, 2.010072], [2.894688, 2.919504, 4.33945], [2.883009, 5.898048, 4.064805], [11.678607, 5.832385, 4.065267], [8.619883, 0.004194, 4.066297], [8.709453, 2.840515, 4.065145], [4.288993, 7.327638, 14.664679], [9.570921, -0.274099, 14.938984], [9.044217, 3.734495, 14.664339], [11.366513, 2.102775, 14.664801], [4.868726, 3.152711, 14.665831], [9.279566, 1.719918, 12.680479], [2.859581, 2.92118, 12.670633], [11.018485, 4.080808, 12.609606], [4.670999, 5.236505, 12.680016], [12.765568, 6.440314, 12.679989], [11.311748, 2.048092, 10.610105], [4.931215, 3.218429, 10.609889], [4.352328, 7.274881, 10.625742], [9.563571, -0.276166, 10.594468], [8.984685, 3.780286, 10.610321], [4.636334, 5.278797, 8.539731], [1.150331, 0.558401, 8.540221], [9.2449, 1.762211, 8.540194], [2.897414, 2.917907, 8.610604], [11.056318, 4.077535, 8.549577], [9.626907, -0.328923, 6.555531], [9.047174, 3.846004, 6.554379], [2.549387, 4.89594, 6.555409], [4.871683, 3.26422, 6.555871], [4.344979, 7.272814, 6.281226], [5.216147, 1.176679, 16.88076], [11.01151, 7.060732, 17.155065], [8.198548, 1.189458, 17.153913], [8.042357, 4.068862, 17.154943], [8.130358, 6.905731, 17.155405], [6.650149, 2.597915, 19.139728], [9.571279, -0.27096, 19.210138], [6.686728, 8.462918, 19.149111], [9.600811, 5.508705, 19.139265], [6.635424, -0.252923, 19.139755], [5.796937, 2.918851, 0.010571], [5.807419, 5.819818, 0.010355], [2.900185, 0.020306, 0.026208], [11.015715, 6.978409, 21.194002], [5.786455, 0.017884, 0.010787], [7.26575, 4.400801, 2.080482], [7.280475, 7.251638, 2.080455], [4.315089, 1.49001, 2.080945], [7.229172, -1.464203, 2.071099], [4.344621, 7.269675, 2.010072], [8.699752, 5.822036, 4.33945], [5.785541, 0.092984, 4.064805], [5.873543, 2.929853, 4.065267], [5.717351, 5.809258, 4.066297], [2.904389, -0.062017, 4.065145], [7.191525, 1.522574, 14.664679], [6.668389, 5.530965, 14.938984], [3.239153, 0.831963, 14.664339], [8.463981, 7.907839, 14.664801], [10.67379, 6.055243, 14.665831], [6.377034, 7.524982, 12.680479], [8.664645, 5.823712, 12.670633], [5.213421, 1.178276, 12.609606], [7.573531, -0.568559, 12.680016], [6.960504, 3.537782, 12.679989], [5.506684, -0.85444, 10.610105], [10.736279, 6.120961, 10.609889], [7.25486, 1.469817, 10.625742], [6.661039, 5.528898, 10.594468], [3.179621, 0.877754, 10.610321], [7.538866, -0.526267, 8.539731], [6.955395, 3.460933, 8.540221], [6.342368, 7.567275, 8.540194], [8.702478, 5.820439, 8.610604], [5.251254, 1.175003, 8.549577], [6.724375, 5.476141, 6.555531], [3.24211, 0.943472, 6.554379], [5.451919, -0.909124, 6.555409], [10.676747, 6.166752, 6.555871], [7.247511, 1.46775, 6.281226]]}}, {"cell": "Σ5(100) twist boundary with one Pt", "site": "in place of one Ag, 0.0 Å from site 4, 12 neighbours at 2.84–2.90 Å and the next at 4.07", "energy_from_the_grain_eV": 0.004, "k_mesh": [4, 4, 2], "energy_eV": -765322.0281181688, "stress_GPa": [[1.2194, -0.028, -0.011], [-0.028, 1.2606, -0.0116], [-0.011, -0.0116, 0.4746]], "total_site_moment_bohr_magnetons": 0.0, "start_made_by": "relaxation in the learned potential PET-OMat", "start_angstrom": {"symbols": ["Ag", "Ag", "Ag", "Ag", "Ag", "Ag", "Ag", "Ag", "Ag", "Ag", "Ag", "Ag", "Ag", "Ag", "Ag", "Ag", "Ag", "Ag", "Ag", "Ag", "Ag", "Ag", "Ag", "Ag", "Ag", "Ag", "Ag", "Ag", "Ag", "Ag", "Ag", "Ag", "Ag", "Ag", "Ag", "Ag", "Ag", "Ag", "Ag", "Ag", "Ag", "Ag", "Ag", "Ag", "Ag", "Ag", "Ag", "Ag", "Ag", "Ag", "Ag", "Ag", "Ag", "Ag", "Ag", "Ag", "Ag", "Ag", "Ag", "Ag", "Ag", "Ag", "Ag", "Ag", "Ag", "Ag", "Ag", "Ag", "Ag", "Ag", "Ag", "Ag", "Ag", "Ag", "Ag", "Ag", "Ag", "Ag", "Ag", "Ag", "Ag", "Ag", "Ag", "Ag", "Ag", "Ag", "Ag", "Ag", "Ag", "Ag", "Ag", "Ag", "Ag", "Pt", "Ag", "Ag", "Ag", "Ag", "Ag", "Ag"], "cell": [[8.707596, -2.902532, 0.0], [2.902532, 8.707596, 0.0], [2.322026, 1.161013, 21.199068]], "positions": [[11.024049, 4.085689, 16.883095], [5.206728, 4.168798, 17.151492], [5.298601, 7.008092, 17.153784], [2.242094, 1.181065, 17.156927], [11.032763, 1.114456, 17.157659], [12.459247, 5.512801, 19.144472], [6.668514, 5.545547, 19.215312], [9.590288, 2.668735, 19.15593], [3.798153, 2.619205, 19.143522], [3.735609, 5.56391, 19.143638], [-0.006504, 0.029152, 0.019585], [8.710738, 0.026622, 0.018599], [8.708671, 2.934415, 0.035427], [5.212209, 4.086592, 21.201176], [2.886746, 5.835115, 0.019038], [1.459832, 1.510072, 2.089992], [10.186037, 1.459599, 2.089662], [10.125603, 4.405943, 2.094252], [4.330363, 4.350369, 2.080761], [7.247844, 1.475082, 2.023088], [2.895739, 2.925379, 4.347249], [2.888938, 5.911173, 4.077245], [11.679954, 5.855393, 4.0912], [8.617572, 0.021598, 4.075884], [8.720686, 2.850767, 4.086787], [4.288993, 7.31897, 14.659198], [9.570824, -0.273485, 14.933872], [9.043972, 3.722122, 14.671225], [11.367713, 2.09581, 14.656642], [4.869151, 3.14849, 14.660113], [9.275642, 1.722768, 12.666263], [2.857379, 2.915464, 12.665428], [11.011781, 4.076801, 12.607614], [4.675156, 5.235774, 12.667087], [12.759847, 6.429511, 12.668328], [11.297806, 2.042499, 10.605475], [4.929167, 3.226328, 10.606532], [4.35179, 7.270649, 10.624411], [9.564038, -0.293809, 10.59049], [8.976167, 3.790072, 10.597578], [4.601175, 5.300627, 8.539199], [1.185952, 0.52803, 8.538994], [9.219012, 1.722011, 8.537879], [2.896508, 2.914462, 8.605557], [11.016801, 4.078239, 8.561078], [9.625859, -0.374021, 6.555949], [9.009585, 3.853281, 6.583592], [2.510932, 4.892782, 6.556117], [4.871121, 3.29741, 6.560026], [4.34566, 7.272331, 6.291452], [5.217747, 1.185557, 16.879138], [11.014771, 7.071561, 17.156965], [8.200857, 1.203945, 17.151804], [8.04613, 4.084179, 17.16229], [8.132284, 6.91856, 17.163218], [6.651321, 2.609019, 19.143304], [9.57238, -0.258892, 19.21454], [6.688409, 8.475446, 19.155087], [9.604969, 5.52076, 19.146848], [6.63921, -0.240659, 19.144393], [5.798626, 2.929348, 0.018518], [5.809956, 5.83018, 0.018578], [2.90136, 0.03048, 0.034626], [11.018488, 6.99025, 21.203657], [5.787336, 0.028784, 0.020101], [7.26976, 4.40871, 2.092817], [7.279644, 7.259884, 2.09382], [4.315892, 1.498172, 2.091061], [7.228041, -1.450512, 2.085402], [4.345372, 7.2798, 2.022643], [8.700799, 5.828963, 4.337534], [5.773384, 0.10287, 4.092857], [5.878409, 2.934861, 4.075825], [5.718902, 5.80829, 4.089435], [2.89768, -0.056564, 4.073341], [7.191314, 1.51513, 14.657708], [6.668284, 5.530946, 14.94103], [3.23432, 0.828254, 14.659841], [8.462624, 7.907502, 14.666783], [10.676229, 6.050329, 14.671136], [6.380765, 7.52329, 12.677314], [8.663151, 5.819471, 12.689545], [5.216372, 1.168523, 12.599005], [7.574385, -0.577323, 12.678036], [6.96031, 3.537489, 12.678909], [5.515926, -0.869597, 10.598572], [10.722771, 6.108427, 10.597422], [7.255746, 1.466588, 10.624067], [6.673884, 5.533811, 10.584488], [3.192025, 0.875459, 10.60552], [7.53323, -0.569861, 8.55066], [6.960627, 3.497028, 8.551268], [6.383302, 7.556925, 8.551328], [8.700882, 5.817354, 8.621774], [5.277664, 1.205559, 8.549054], [6.734839, 5.50814, 6.581757], [3.281502, 0.939839, 6.557646], [5.490196, -0.92409, 6.583157], [10.665331, 6.123118, 6.585982], [7.248162, 1.468009, 6.291837]]}, "relaxed_by_dft_angstrom": {"symbols": ["Ag", "Ag", "Ag", "Ag", "Ag", "Ag", "Ag", "Ag", "Ag", "Ag", "Ag", "Ag", "Ag", "Ag", "Ag", "Ag", "Ag", "Ag", "Ag", "Ag", "Ag", "Ag", "Ag", "Ag", "Ag", "Ag", "Ag", "Ag", "Ag", "Ag", "Ag", "Ag", "Ag", "Ag", "Ag", "Ag", "Ag", "Ag", "Ag", "Ag", "Ag", "Ag", "Ag", "Ag", "Ag", "Ag", "Ag", "Ag", "Ag", "Ag", "Ag", "Ag", "Ag", "Ag", "Ag", "Ag", "Ag", "Ag", "Ag", "Ag", "Ag", "Ag", "Ag", "Ag", "Ag", "Ag", "Ag", "Ag", "Ag", "Ag", "Ag", "Ag", "Ag", "Ag", "Ag", "Ag", "Ag", "Ag", "Ag", "Ag", "Ag", "Ag", "Ag", "Ag", "Ag", "Ag", "Ag", "Ag", "Ag", "Ag", "Ag", "Ag", "Ag", "Pt", "Ag", "Ag", "Ag", "Ag", "Ag", "Ag"], "cell": [[8.707596, -2.902532, 0.0], [2.902532, 8.707596, 0.0], [2.322026, 1.161013, 21.199068]], "positions": [[11.024049, 4.085689, 16.883095], [5.206728, 4.168798, 17.151492], [5.298601, 7.008092, 17.153784], [2.242094, 1.181065, 17.156927], [11.032763, 1.114456, 17.157659], [12.459247, 5.512801, 19.144472], [6.668514, 5.545547, 19.215312], [9.590288, 2.668735, 19.15593], [3.798153, 2.619205, 19.143522], [3.735609, 5.56391, 19.143638], [-0.006504, 0.029152, 0.019585], [8.710738, 0.026622, 0.018599], [8.708671, 2.934415, 0.035427], [5.212209, 4.086592, 21.201176], [2.886746, 5.835115, 0.019038], [1.459832, 1.510072, 2.089992], [10.186037, 1.459599, 2.089662], [10.125603, 4.405943, 2.094252], [4.330363, 4.350369, 2.080761], [7.247844, 1.475082, 2.023088], [2.895739, 2.925379, 4.347249], [2.888938, 5.911173, 4.077245], [11.679954, 5.855393, 4.0912], [8.617572, 0.021598, 4.075884], [8.720686, 2.850767, 4.086787], [4.288993, 7.31897, 14.659198], [9.570824, -0.273485, 14.933872], [9.043972, 3.722122, 14.671225], [11.367713, 2.09581, 14.656642], [4.869151, 3.14849, 14.660113], [9.275642, 1.722768, 12.666263], [2.857379, 2.915464, 12.665428], [11.011781, 4.076801, 12.607614], [4.675156, 5.235774, 12.667087], [12.759847, 6.429511, 12.668328], [11.297806, 2.042499, 10.605475], [4.929167, 3.226328, 10.606532], [4.35179, 7.270649, 10.624411], [9.564038, -0.293809, 10.59049], [8.976167, 3.790072, 10.597578], [4.601175, 5.300627, 8.539199], [1.185952, 0.52803, 8.538994], [9.219012, 1.722011, 8.537879], [2.896508, 2.914462, 8.605557], [11.016801, 4.078239, 8.561078], [9.625859, -0.374021, 6.555949], [9.009585, 3.853281, 6.583592], [2.510932, 4.892782, 6.556117], [4.871121, 3.29741, 6.560026], [4.34566, 7.272331, 6.291452], [5.217747, 1.185557, 16.879138], [11.014771, 7.071561, 17.156965], [8.200857, 1.203945, 17.151804], [8.04613, 4.084179, 17.16229], [8.132284, 6.91856, 17.163218], [6.651321, 2.609019, 19.143304], [9.57238, -0.258892, 19.21454], [6.688409, 8.475446, 19.155087], [9.604969, 5.52076, 19.146848], [6.63921, -0.240659, 19.144393], [5.798626, 2.929348, 0.018518], [5.809956, 5.83018, 0.018578], [2.90136, 0.03048, 0.034626], [11.018488, 6.99025, 21.203657], [5.787336, 0.028784, 0.020101], [7.26976, 4.40871, 2.092817], [7.279644, 7.259884, 2.09382], [4.315892, 1.498172, 2.091061], [7.228041, -1.450512, 2.085402], [4.345372, 7.2798, 2.022643], [8.700799, 5.828963, 4.337534], [5.773384, 0.10287, 4.092857], [5.878409, 2.934861, 4.075825], [5.718902, 5.80829, 4.089435], [2.89768, -0.056564, 4.073341], [7.191314, 1.51513, 14.657708], [6.668284, 5.530946, 14.94103], [3.23432, 0.828254, 14.659841], [8.462624, 7.907502, 14.666783], [10.676229, 6.050329, 14.671136], [6.380765, 7.52329, 12.677314], [8.663151, 5.819471, 12.689545], [5.216372, 1.168523, 12.599005], [7.574385, -0.577323, 12.678036], [6.96031, 3.537489, 12.678909], [5.515926, -0.869597, 10.598572], [10.722771, 6.108427, 10.597422], [7.255746, 1.466588, 10.624067], [6.673884, 5.533811, 10.584488], [3.192025, 0.875459, 10.60552], [7.53323, -0.569861, 8.55066], [6.960627, 3.497028, 8.551268], [6.383302, 7.556925, 8.551328], [8.700882, 5.817354, 8.621774], [5.277664, 1.205559, 8.549054], [6.734839, 5.50814, 6.581757], [3.281502, 0.939839, 6.557646], [5.490196, -0.92409, 6.583157], [10.665331, 6.123118, 6.585982], [7.248162, 1.468009, 6.291837]]}}, {"cell": "Σ5(100) twist boundary with one Pt", "site": "in place of one Ag, 0.0 Å from site 3, with like sites only 2.85 Å apart, 12 neighbours at 2.82–2.99 Å and the next at 4.06", "energy_from_the_grain_eV": 0.025, "k_mesh": [4, 4, 2], "energy_eV": -765322.0065959899, "stress_GPa": [[1.2129, -0.0346, -0.0624], [-0.0346, 1.2685, 0.0099], [-0.0624, 0.0099, 0.5015]], "total_site_moment_bohr_magnetons": 0.0, "start_made_by": "relaxation in the learned potential PET-OMat", "start_angstrom": {"symbols": ["Ag", "Ag", "Ag", "Ag", "Ag", "Ag", "Ag", "Ag", "Ag", "Ag", "Ag", "Ag", "Ag", "Ag", "Ag", "Ag", "Ag", "Ag", "Ag", "Ag", "Ag", "Ag", "Ag", "Ag", "Ag", "Ag", "Ag", "Ag", "Ag", "Ag", "Ag", "Ag", "Ag", "Ag", "Ag", "Ag", "Ag", "Ag", "Ag", "Ag", "Ag", "Ag", "Ag", "Ag", "Ag", "Ag", "Ag", "Ag", "Ag", "Ag", "Ag", "Ag", "Ag", "Ag", "Ag", "Ag", "Ag", "Ag", "Ag", "Ag", "Ag", "Ag", "Ag", "Ag", "Ag", "Ag", "Ag", "Ag", "Ag", "Ag", "Ag", "Ag", "Ag", "Ag", "Ag", "Ag", "Ag", "Ag", "Ag", "Ag", "Ag", "Pt", "Ag", "Ag", "Ag", "Ag", "Ag", "Ag", "Ag", "Ag", "Ag", "Ag", "Ag", "Ag", "Ag", "Ag", "Ag", "Ag", "Ag", "Ag"], "cell": [[8.707596, -2.902532, 0.0], [2.902532, 8.707596, 0.0], [2.322026, 1.161013, 21.199068]], "positions": [[11.036993, 4.077822, 16.878512], [5.262766, 4.158222, 17.154995], [5.335895, 6.995286, 17.135453], [2.271949, 1.167738, 17.162833], [11.084632, 1.093326, 17.14551], [12.492853, 5.494836, 19.140027], [6.706399, 5.538419, 19.208658], [9.629475, 2.653964, 19.14588], [3.835961, 2.605444, 19.137939], [3.772495, 5.550555, 19.134519], [0.025456, 0.016609, 0.008537], [8.745109, 0.01438, 0.012176], [8.740971, 2.921201, 0.028207], [5.246748, 4.075639, 21.194524], [2.919123, 5.822386, 0.013731], [1.49357, 1.494681, 2.085341], [10.215099, 1.446001, 2.083465], [10.153185, 4.392233, 2.089515], [4.359792, 4.339573, 2.074738], [7.276841, 1.467196, 2.01531], [2.907975, 2.918912, 4.349737], [2.916447, 5.891924, 4.072451], [11.707508, 5.833667, 4.079871], [8.64912, 0.004606, 4.06903], [8.74296, 2.834567, 4.076098], [4.253135, 7.33293, 14.671926], [9.554475, -0.282567, 14.936565], [8.993165, 3.767078, 14.63282], [11.295802, 2.118918, 14.655721], [4.816958, 3.175624, 14.67857], [9.226933, 1.702434, 12.68656], [2.825265, 2.928721, 12.673076], [10.96522, 4.105751, 12.615573], [4.605101, 5.254835, 12.687354], [12.752666, 6.435924, 12.688263], [11.267951, 2.05951, 10.622416], [4.898399, 3.236027, 10.619398], [4.318898, 7.283176, 10.638376], [9.528934, -0.278463, 10.60476], [8.942285, 3.804092, 10.636479], [4.611064, 5.285995, 8.559596], [1.109172, 0.563686, 8.566232], [9.21512, 1.778518, 8.566081], [2.868877, 2.926867, 8.626655], [11.024092, 4.086103, 8.558865], [9.600155, -0.315929, 6.579562], [9.012509, 3.852287, 6.568056], [2.519601, 4.905891, 6.566423], [4.845755, 3.262127, 6.567689], [4.331998, 7.274711, 6.294177], [5.234828, 1.162507, 16.866187], [11.056731, 7.051568, 17.153817], [8.238949, 1.193752, 17.135867], [8.086854, 4.072906, 17.161575], [8.175733, 6.904477, 17.147471], [6.689512, 2.594433, 19.136181], [9.606134, -0.266517, 19.206836], [6.723489, 8.459301, 19.145871], [9.637853, 5.510682, 19.143529], [6.673949, -0.252143, 19.132983], [5.832382, 2.918504, 0.010657], [5.84216, 5.821641, 0.013984], [2.935867, 0.020341, 0.025518], [11.051633, 6.977433, 21.195802], [5.821606, 0.017907, 0.012226], [7.298963, 4.397546, 2.086515], [7.313116, 7.253853, 2.081259], [4.348077, 1.492257, 2.088165], [7.262993, -1.466391, 2.07426], [4.373982, 7.274172, 2.015172], [8.713418, 5.819748, 4.343914], [5.820898, 0.090681, 4.066285], [5.9002, 2.936684, 4.085097], [5.745511, 5.81611, 4.06237], [2.941427, -0.062184, 4.078512], [7.153806, 1.529753, 14.67065], [6.680681, 5.543068, 14.908987], [3.217956, 0.831921, 14.658298], [8.424164, 7.897094, 14.636435], [10.614135, 6.063957, 14.666821], [6.364715, 7.511972, 12.686672], [8.641605, 5.832738, 12.665093], [5.19211, 1.216577, 12.616469], [7.532393, -0.585628, 12.684761], [6.924588, 3.576924, 12.690592], [5.48055, -0.859497, 10.640839], [10.685464, 6.122648, 10.631374], [7.22176, 1.478041, 10.636718], [6.641933, 5.541686, 10.618192], [3.155651, 0.881915, 10.623326], [7.504105, -0.521679, 8.547485], [6.922606, 3.468074, 8.553695], [6.315013, 7.573512, 8.555158], [8.671982, 5.83092, 8.605766], [5.22057, 1.172024, 8.571781], [6.694265, 5.479568, 6.567671], [3.199172, 0.949287, 6.578205], [5.413728, -0.89874, 6.553113], [10.652971, 6.17391, 6.556589], [7.233045, 1.46925, 6.294535]]}, "relaxed_by_dft_angstrom": {"symbols": ["Ag", "Ag", "Ag", "Ag", "Ag", "Ag", "Ag", "Ag", "Ag", "Ag", "Ag", "Ag", "Ag", "Ag", "Ag", "Ag", "Ag", "Ag", "Ag", "Ag", "Ag", "Ag", "Ag", "Ag", "Ag", "Ag", "Ag", "Ag", "Ag", "Ag", "Ag", "Ag", "Ag", "Ag", "Ag", "Ag", "Ag", "Ag", "Ag", "Ag", "Ag", "Ag", "Ag", "Ag", "Ag", "Ag", "Ag", "Ag", "Ag", "Ag", "Ag", "Ag", "Ag", "Ag", "Ag", "Ag", "Ag", "Ag", "Ag", "Ag", "Ag", "Ag", "Ag", "Ag", "Ag", "Ag", "Ag", "Ag", "Ag", "Ag", "Ag", "Ag", "Ag", "Ag", "Ag", "Ag", "Ag", "Ag", "Ag", "Ag", "Ag", "Pt", "Ag", "Ag", "Ag", "Ag", "Ag", "Ag", "Ag", "Ag", "Ag", "Ag", "Ag", "Ag", "Ag", "Ag", "Ag", "Ag", "Ag", "Ag"], "cell": [[8.707596, -2.902532, 0.0], [2.902532, 8.707596, 0.0], [2.322026, 1.161013, 21.199068]], "positions": [[11.036993, 4.077822, 16.878512], [5.262766, 4.158222, 17.154995], [5.335895, 6.995286, 17.135453], [2.271949, 1.167738, 17.162833], [11.084632, 1.093326, 17.14551], [12.492853, 5.494836, 19.140027], [6.706399, 5.538419, 19.208658], [9.629475, 2.653964, 19.14588], [3.835961, 2.605444, 19.137939], [3.772495, 5.550555, 19.134519], [0.025456, 0.016609, 0.008537], [8.745109, 0.01438, 0.012176], [8.740971, 2.921201, 0.028207], [5.246748, 4.075639, 21.194524], [2.919123, 5.822386, 0.013731], [1.49357, 1.494681, 2.085341], [10.215099, 1.446001, 2.083465], [10.153185, 4.392233, 2.089515], [4.359792, 4.339573, 2.074738], [7.276841, 1.467196, 2.01531], [2.907975, 2.918912, 4.349737], [2.916447, 5.891924, 4.072451], [11.707508, 5.833667, 4.079871], [8.64912, 0.004606, 4.06903], [8.74296, 2.834567, 4.076098], [4.253135, 7.33293, 14.671926], [9.554475, -0.282567, 14.936565], [8.993165, 3.767078, 14.63282], [11.295802, 2.118918, 14.655721], [4.816958, 3.175624, 14.67857], [9.226933, 1.702434, 12.68656], [2.825265, 2.928721, 12.673076], [10.96522, 4.105751, 12.615573], [4.605101, 5.254835, 12.687354], [12.752666, 6.435924, 12.688263], [11.267951, 2.05951, 10.622416], [4.898399, 3.236027, 10.619398], [4.318898, 7.283176, 10.638376], [9.528934, -0.278463, 10.60476], [8.942285, 3.804092, 10.636479], [4.611064, 5.285995, 8.559596], [1.109172, 0.563686, 8.566232], [9.21512, 1.778518, 8.566081], [2.868877, 2.926867, 8.626655], [11.024092, 4.086103, 8.558865], [9.600155, -0.315929, 6.579562], [9.012509, 3.852287, 6.568056], [2.519601, 4.905891, 6.566423], [4.845755, 3.262127, 6.567689], [4.331998, 7.274711, 6.294177], [5.234828, 1.162507, 16.866187], [11.056731, 7.051568, 17.153817], [8.238949, 1.193752, 17.135867], [8.086854, 4.072906, 17.161575], [8.175733, 6.904477, 17.147471], [6.689512, 2.594433, 19.136181], [9.606134, -0.266517, 19.206836], [6.723489, 8.459301, 19.145871], [9.637853, 5.510682, 19.143529], [6.673949, -0.252143, 19.132983], [5.832382, 2.918504, 0.010657], [5.84216, 5.821641, 0.013984], [2.935867, 0.020341, 0.025518], [11.051633, 6.977433, 21.195802], [5.821606, 0.017907, 0.012226], [7.298963, 4.397546, 2.086515], [7.313116, 7.253853, 2.081259], [4.348077, 1.492257, 2.088165], [7.262993, -1.466391, 2.07426], [4.373982, 7.274172, 2.015172], [8.713418, 5.819748, 4.343914], [5.820898, 0.090681, 4.066285], [5.9002, 2.936684, 4.085097], [5.745511, 5.81611, 4.06237], [2.941427, -0.062184, 4.078512], [7.153806, 1.529753, 14.67065], [6.680681, 5.543068, 14.908987], [3.217956, 0.831921, 14.658298], [8.424164, 7.897094, 14.636435], [10.614135, 6.063957, 14.666821], [6.364715, 7.511972, 12.686672], [8.641605, 5.832738, 12.665093], [5.19211, 1.216577, 12.616469], [7.532393, -0.585628, 12.684761], [6.924588, 3.576924, 12.690592], [5.48055, -0.859497, 10.640839], [10.685464, 6.122648, 10.631374], [7.22176, 1.478041, 10.636718], [6.641933, 5.541686, 10.618192], [3.155651, 0.881915, 10.623326], [7.504105, -0.521679, 8.547485], [6.922606, 3.468074, 8.553695], [6.315013, 7.573512, 8.555158], [8.671982, 5.83092, 8.605766], [5.22057, 1.172024, 8.571781], [6.694265, 5.479568, 6.567671], [3.199172, 0.949287, 6.578205], [5.413728, -0.89874, 6.553113], [10.652971, 6.17391, 6.556589], [7.233045, 1.46925, 6.294535]]}}, {"cell": "Σ5(100) twist boundary with one Pt", "site": "in place of one Ag, 0.1 Å from site 1, with like sites only 2.71 Å apart, 10 neighbours at 2.68–2.96 Å and the next at 3.84", "energy_from_the_grain_eV": 0.087, "k_mesh": [4, 4, 2], "energy_eV": -765321.9451257866, "stress_GPa": [[1.216, -0.0469, -0.068], [-0.0469, 1.2471, -0.062], [-0.068, -0.062, 0.4762]], "total_site_moment_bohr_magnetons": 0.0, "start_made_by": "relaxation in the learned potential PET-OMat", "start_angstrom": {"symbols": ["Ag", "Ag", "Ag", "Pt", "Ag", "Ag", "Ag", "Ag", "Ag", "Ag", "Ag", "Ag", "Ag", "Ag", "Ag", "Ag", "Ag", "Ag", "Ag", "Ag", "Ag", "Ag", "Ag", "Ag", "Ag", "Ag", "Ag", "Ag", "Ag", "Ag", "Ag", "Ag", "Ag", "Ag", "Ag", "Ag", "Ag", "Ag", "Ag", "Ag", "Ag", "Ag", "Ag", "Ag", "Ag", "Ag", "Ag", "Ag", "Ag", "Ag", "Ag", "Ag", "Ag", "Ag", "Ag", "Ag", "Ag", "Ag", "Ag", "Ag", "Ag", "Ag", "Ag", "Ag", "Ag", "Ag", "Ag", "Ag", "Ag", "Ag", "Ag", "Ag", "Ag", "Ag", "Ag", "Ag", "Ag", "Ag", "Ag", "Ag", "Ag", "Ag", "Ag", "Ag", "Ag", "Ag", "Ag", "Ag", "Ag", "Ag", "Ag", "Ag", "Ag", "Ag", "Ag", "Ag", "Ag", "Ag", "Ag", "Ag"], "cell": [[8.707596, -2.902532, 0.0], [2.902532, 8.707596, 0.0], [2.322026, 1.161013, 21.199068]], "positions": [[11.037332, 4.056951, 16.882948], [5.236651, 4.24963, 17.135614], [5.376592, 7.127183, 17.101077], [2.29228, 1.24369, 17.235095], [11.060034, 1.111701, 17.155611], [12.514196, 5.537445, 19.133028], [6.698159, 5.588765, 19.191594], [9.618735, 2.682407, 19.145414], [3.827856, 2.653073, 19.132286], [3.771758, 5.604023, 19.120643], [0.027809, 0.054221, 0.021719], [8.744284, 0.053202, 0.010207], [8.74871, 2.957917, 0.015135], [5.239473, 4.113846, 21.17816], [2.923002, 5.860547, 0.010173], [1.493223, 1.531135, 2.079146], [10.217651, 1.482128, 2.075691], [10.154923, 4.425962, 2.089082], [4.35867, 4.370975, 2.067474], [7.273245, 1.501517, 2.003495], [2.910827, 2.933523, 4.33872], [2.914685, 5.921912, 4.072693], [11.710796, 5.87259, 4.082328], [8.649834, 0.046115, 4.056269], [8.738983, 2.868576, 4.061106], [4.230913, 7.276169, 14.659097], [9.595897, -0.327119, 14.996587], [9.007018, 3.693861, 14.670245], [11.322373, 2.070156, 14.652398], [4.827486, 3.126283, 14.69417], [9.246348, 1.678778, 12.691989], [2.828338, 2.875302, 12.69162], [10.97592, 4.060216, 12.616731], [4.639536, 5.200964, 12.687595], [12.72978, 6.411592, 12.703751], [11.279484, 2.017431, 10.625734], [4.897618, 3.188608, 10.619391], [4.317139, 7.247839, 10.63544], [9.532202, -0.306858, 10.604692], [8.9493, 3.750983, 10.62089], [4.603608, 5.253524, 8.544], [1.117864, 0.53258, 8.549107], [9.216602, 1.733811, 8.549914], [2.865678, 2.89787, 8.615898], [11.025335, 4.048775, 8.561208], [9.598731, -0.359592, 6.555523], [9.01054, 3.825368, 6.572946], [2.514775, 4.878428, 6.548646], [4.844635, 3.234736, 6.561455], [4.335604, 7.259589, 6.287296], [5.184646, 1.200786, 16.890771], [11.109634, 7.053317, 17.163761], [8.202178, 1.221932, 17.150462], [8.07356, 4.103384, 17.16846], [8.223448, 6.919209, 17.152814], [6.670212, 2.638431, 19.128632], [9.601468, -0.234435, 19.219605], [6.730157, 8.511614, 19.144561], [9.64851, 5.532645, 19.146262], [6.679501, -0.223917, 19.12873], [5.82553, 2.954959, -0.000466], [5.838741, 5.860112, -0.002896], [2.935844, 0.05927, 0.022886], [11.053091, 7.007525, 21.196754], [5.819376, 0.050755, 0.001684], [7.295007, 4.429246, 2.072182], [7.313653, 7.284376, 2.072628], [4.350122, 1.525001, 2.079269], [7.259459, -1.431749, 2.075337], [4.374562, 7.30332, 2.012363], [8.71515, 5.834363, 4.341184], [5.813929, 0.11791, 4.068261], [5.904078, 2.967699, 4.078549], [5.75056, 5.845537, 4.055973], [2.936094, -0.035452, 4.060282], [7.159109, 1.479647, 14.6719], [6.660262, 5.522007, 14.935691], [3.183346, 0.768515, 14.750336], [8.415952, 7.89029, 14.650162], [10.612147, 6.032791, 14.698548], [6.332906, 7.510646, 12.68873], [8.627186, 5.796589, 12.676381], [5.160683, 1.154484, 12.631182], [7.548537, -0.600106, 12.698967], [6.923141, 3.503385, 12.695435], [5.474696, -0.877109, 10.622546], [10.702652, 6.096932, 10.619658], [7.219122, 1.438649, 10.64047], [6.625895, 5.502953, 10.606117], [3.143795, 0.851796, 10.61695], [7.507484, -0.551454, 8.541731], [6.922591, 3.43563, 8.553343], [6.315166, 7.541218, 8.548314], [8.669833, 5.800542, 8.619619], [5.222134, 1.147809, 8.556786], [6.695646, 5.448081, 6.559375], [3.209408, 0.92404, 6.569364], [5.420643, -0.926668, 6.545824], [10.64848, 6.132061, 6.56433], [7.236321, 1.45512, 6.28666]]}, "relaxed_by_dft_angstrom": {"symbols": ["Ag", "Ag", "Ag", "Pt", "Ag", "Ag", "Ag", "Ag", "Ag", "Ag", "Ag", "Ag", "Ag", "Ag", "Ag", "Ag", "Ag", "Ag", "Ag", "Ag", "Ag", "Ag", "Ag", "Ag", "Ag", "Ag", "Ag", "Ag", "Ag", "Ag", "Ag", "Ag", "Ag", "Ag", "Ag", "Ag", "Ag", "Ag", "Ag", "Ag", "Ag", "Ag", "Ag", "Ag", "Ag", "Ag", "Ag", "Ag", "Ag", "Ag", "Ag", "Ag", "Ag", "Ag", "Ag", "Ag", "Ag", "Ag", "Ag", "Ag", "Ag", "Ag", "Ag", "Ag", "Ag", "Ag", "Ag", "Ag", "Ag", "Ag", "Ag", "Ag", "Ag", "Ag", "Ag", "Ag", "Ag", "Ag", "Ag", "Ag", "Ag", "Ag", "Ag", "Ag", "Ag", "Ag", "Ag", "Ag", "Ag", "Ag", "Ag", "Ag", "Ag", "Ag", "Ag", "Ag", "Ag", "Ag", "Ag", "Ag"], "cell": [[8.707596, -2.902532, 0.0], [2.902532, 8.707596, 0.0], [2.322026, 1.161013, 21.199068]], "positions": [[11.037332, 4.056951, 16.882948], [5.236651, 4.24963, 17.135614], [5.376592, 7.127183, 17.101077], [2.29228, 1.24369, 17.235095], [11.060034, 1.111701, 17.155611], [12.514196, 5.537445, 19.133028], [6.698159, 5.588765, 19.191594], [9.618735, 2.682407, 19.145414], [3.827856, 2.653073, 19.132286], [3.771758, 5.604023, 19.120643], [0.027809, 0.054221, 0.021719], [8.744284, 0.053202, 0.010207], [8.74871, 2.957917, 0.015135], [5.239473, 4.113846, 21.17816], [2.923002, 5.860547, 0.010173], [1.493223, 1.531135, 2.079146], [10.217651, 1.482128, 2.075691], [10.154923, 4.425962, 2.089082], [4.35867, 4.370975, 2.067474], [7.273245, 1.501517, 2.003495], [2.910827, 2.933523, 4.33872], [2.914685, 5.921912, 4.072693], [11.710796, 5.87259, 4.082328], [8.649834, 0.046115, 4.056269], [8.738983, 2.868576, 4.061106], [4.230913, 7.276169, 14.659097], [9.595897, -0.327119, 14.996587], [9.007018, 3.693861, 14.670245], [11.322373, 2.070156, 14.652398], [4.827486, 3.126283, 14.69417], [9.246348, 1.678778, 12.691989], [2.828338, 2.875302, 12.69162], [10.97592, 4.060216, 12.616731], [4.639536, 5.200964, 12.687595], [12.72978, 6.411592, 12.703751], [11.279484, 2.017431, 10.625734], [4.897618, 3.188608, 10.619391], [4.317139, 7.247839, 10.63544], [9.532202, -0.306858, 10.604692], [8.9493, 3.750983, 10.62089], [4.603608, 5.253524, 8.544], [1.117864, 0.53258, 8.549107], [9.216602, 1.733811, 8.549914], [2.865678, 2.89787, 8.615898], [11.025335, 4.048775, 8.561208], [9.598731, -0.359592, 6.555523], [9.01054, 3.825368, 6.572946], [2.514775, 4.878428, 6.548646], [4.844635, 3.234736, 6.561455], [4.335604, 7.259589, 6.287296], [5.184646, 1.200786, 16.890771], [11.109634, 7.053317, 17.163761], [8.202178, 1.221932, 17.150462], [8.07356, 4.103384, 17.16846], [8.223448, 6.919209, 17.152814], [6.670212, 2.638431, 19.128632], [9.601468, -0.234435, 19.219605], [6.730157, 8.511614, 19.144561], [9.64851, 5.532645, 19.146262], [6.679501, -0.223917, 19.12873], [5.82553, 2.954959, -0.000466], [5.838741, 5.860112, -0.002896], [2.935844, 0.05927, 0.022886], [11.053091, 7.007525, 21.196754], [5.819376, 0.050755, 0.001684], [7.295007, 4.429246, 2.072182], [7.313653, 7.284376, 2.072628], [4.350122, 1.525001, 2.079269], [7.259459, -1.431749, 2.075337], [4.374562, 7.30332, 2.012363], [8.71515, 5.834363, 4.341184], [5.813929, 0.11791, 4.068261], [5.904078, 2.967699, 4.078549], [5.75056, 5.845537, 4.055973], [2.936094, -0.035452, 4.060282], [7.159109, 1.479647, 14.6719], [6.660262, 5.522007, 14.935691], [3.183346, 0.768515, 14.750336], [8.415952, 7.89029, 14.650162], [10.612147, 6.032791, 14.698548], [6.332906, 7.510646, 12.68873], [8.627186, 5.796589, 12.676381], [5.160683, 1.154484, 12.631182], [7.548537, -0.600106, 12.698967], [6.923141, 3.503385, 12.695435], [5.474696, -0.877109, 10.622546], [10.702652, 6.096932, 10.619658], [7.219122, 1.438649, 10.64047], [6.625895, 5.502953, 10.606117], [3.143795, 0.851796, 10.61695], [7.507484, -0.551454, 8.541731], [6.922591, 3.43563, 8.553343], [6.315166, 7.541218, 8.548314], [8.669833, 5.800542, 8.619619], [5.222134, 1.147809, 8.556786], [6.695646, 5.448081, 6.559375], [3.209408, 0.92404, 6.569364], [5.420643, -0.926668, 6.545824], [10.64848, 6.132061, 6.56433], [7.236321, 1.45512, 6.28666]]}}, {"cell": "Σ5(100) twist boundary with one Pt", "site": "interstitial, with the grains slid, 9 neighbours at 2.63–2.85 Å and the next at 3.34", "energy_from_the_grain_eV": 0.525, "k_mesh": [4, 4, 2], "energy_eV": -772925.4220438332, "stress_GPa": [[-0.2903, -0.0732, -0.168], [-0.0732, -0.01, -0.0456], [-0.168, -0.0456, -0.359]], "total_site_moment_bohr_magnetons": 0.0, "start_made_by": "relaxation in the learned potential PET-OMat", "start_angstrom": {"symbols": ["Ag", "Ag", "Ag", "Ag", "Ag", "Ag", "Ag", "Ag", "Ag", "Ag", "Ag", "Ag", "Ag", "Ag", "Ag", "Ag", "Ag", "Ag", "Ag", "Ag", "Ag", "Ag", "Ag", "Ag", "Ag", "Ag", "Ag", "Ag", "Ag", "Ag", "Ag", "Ag", "Ag", "Ag", "Ag", "Ag", "Ag", "Ag", "Ag", "Ag", "Ag", "Ag", "Ag", "Ag", "Ag", "Ag", "Ag", "Ag", "Ag", "Ag", "Ag", "Ag", "Ag", "Ag", "Ag", "Ag", "Ag", "Ag", "Ag", "Ag", "Ag", "Ag", "Ag", "Ag", "Ag", "Ag", "Ag", "Ag", "Ag", "Ag", "Ag", "Ag", "Ag", "Ag", "Ag", "Ag", "Ag", "Ag", "Ag", "Ag", "Ag", "Ag", "Ag", "Ag", "Ag", "Ag", "Ag", "Ag", "Ag", "Ag", "Ag", "Ag", "Ag", "Ag", "Ag", "Ag", "Ag", "Ag", "Ag", "Ag", "Pt"], "cell": [[8.707596, -2.902532, 0.0], [2.902532, 8.707596, 0.0], [2.322026, 1.161013, 21.199068]], "positions": [[10.470463, 3.85029, 17.117507], [4.733212, 4.14713, 17.180271], [4.466425, 6.878221, 17.280688], [2.174614, 1.154605, 17.052337], [10.683952, 1.052938, 17.204238], [12.14325, 5.353857, 19.434671], [6.463165, 5.46435, 18.962706], [9.141915, 2.455841, 19.198041], [3.487223, 2.467894, 19.191223], [3.332309, 5.372501, 19.302092], [-0.295037, -0.135212, 0.112728], [8.352562, -0.158895, 0.086719], [8.309078, 2.728545, 0.126955], [4.883923, 3.919281, 21.216397], [2.598034, 5.602619, 0.066955], [1.094951, 1.335113, 2.14227], [9.79688, 1.253622, 2.119481], [9.76933, 4.22225, 2.034061], [4.00462, 4.199248, 2.119023], [6.895991, 1.272432, 2.085023], [2.621177, 2.804726, 4.211278], [2.455919, 5.699337, 4.039838], [11.286153, 5.571681, 4.052313], [8.245253, -0.212327, 4.289987], [8.335267, 2.774442, 4.068823], [4.683625, 7.558439, 14.646833], [9.808705, -0.129211, 14.819561], [9.271365, 3.975019, 14.626514], [11.7089, 2.298996, 14.87628], [5.262694, 3.351698, 14.619204], [9.650828, 1.93499, 12.68546], [3.191763, 3.142747, 12.681972], [11.354905, 4.250881, 12.652638], [4.91734, 5.437406, 12.633522], [13.076614, 6.630637, 12.634476], [11.62998, 2.241366, 10.582055], [5.250437, 3.410576, 10.587168], [4.675209, 7.484499, 10.608086], [9.911247, -0.065414, 10.589997], [9.334727, 3.981587, 10.618069], [4.977966, 5.477246, 8.595125], [1.525412, 0.778537, 8.528667], [9.599541, 1.993023, 8.51308], [3.227588, 3.076916, 8.567532], [11.35033, 4.280101, 8.54295], [9.894034, -0.056982, 6.560849], [9.434901, 4.016078, 6.349661], [2.98409, 5.063637, 6.581384], [5.284265, 3.500552, 6.605759], [4.591696, 7.432998, 6.447958], [5.251439, 1.435301, 16.828557], [11.109939, 6.718598, 17.320664], [7.944243, 0.741672, 17.124053], [7.452786, 3.497532, 16.819358], [8.67051, 5.947342, 16.662072], [6.323716, 2.476182, 19.186862], [9.314642, -0.433033, 19.296203], [6.275002, 8.310403, 19.176834], [9.288214, 5.318078, 19.270114], [6.190238, -0.530835, 18.938056], [5.415761, 2.779993, 0.033811], [5.44868, 5.659281, -0.010285], [2.57216, -0.179792, 0.011188], [10.629346, 6.876876, 21.252486], [5.412273, -0.157103, 0.021119], [6.862942, 4.246855, 2.124471], [6.876329, 7.071731, 2.12508], [3.959922, 1.309337, 2.042215], [6.887637, -1.591714, 2.105568], [4.044917, 7.073201, 2.078943], [8.420814, 5.701847, 4.199562], [5.352686, -0.114076, 4.056824], [5.482474, 2.664561, 4.074793], [5.345437, 5.588232, 4.305322], [2.530111, -0.128514, 4.095579], [7.568192, 1.704323, 14.59152], [6.838615, 5.674464, 14.67701], [3.52349, 1.110462, 14.602797], [8.868874, 8.095357, 14.73138], [11.027868, 6.226487, 14.650495], [6.724697, 7.744734, 12.642768], [9.010843, 6.038955, 12.639265], [5.545492, 1.355568, 12.59014], [7.884319, -0.368944, 12.636367], [7.276822, 3.720143, 12.59596], [5.838526, -0.660685, 10.579555], [11.070336, 6.306984, 10.593957], [7.598307, 1.676593, 10.602752], [6.996446, 5.739812, 10.588904], [3.510871, 1.083617, 10.611857], [7.888679, -0.333098, 8.595039], [7.335646, 3.685434, 8.537763], [6.696894, 7.798622, 8.521363], [9.038114, 5.978686, 8.574473], [5.551059, 1.381214, 8.549462], [7.002536, 5.75286, 6.566435], [3.636327, 1.118745, 6.360697], [5.892481, -0.734464, 6.596985], [11.08322, 6.394582, 6.591816], [7.496385, 1.637217, 6.439228], [6.821262, 7.808078, 16.517767]]}, "relaxed_by_dft_angstrom": {"symbols": ["Ag", "Ag", "Ag", "Ag", "Ag", "Ag", "Ag", "Ag", "Ag", "Ag", "Ag", "Ag", "Ag", "Ag", "Ag", "Ag", "Ag", "Ag", "Ag", "Ag", "Ag", "Ag", "Ag", "Ag", "Ag", "Ag", "Ag", "Ag", "Ag", "Ag", "Ag", "Ag", "Ag", "Ag", "Ag", "Ag", "Ag", "Ag", "Ag", "Ag", "Ag", "Ag", "Ag", "Ag", "Ag", "Ag", "Ag", "Ag", "Ag", "Ag", "Ag", "Ag", "Ag", "Ag", "Ag", "Ag", "Ag", "Ag", "Ag", "Ag", "Ag", "Ag", "Ag", "Ag", "Ag", "Ag", "Ag", "Ag", "Ag", "Ag", "Ag", "Ag", "Ag", "Ag", "Ag", "Ag", "Ag", "Ag", "Ag", "Ag", "Ag", "Ag", "Ag", "Ag", "Ag", "Ag", "Ag", "Ag", "Ag", "Ag", "Ag", "Ag", "Ag", "Ag", "Ag", "Ag", "Ag", "Ag", "Ag", "Ag", "Pt"], "cell": [[8.707596, -2.902532, 0.0], [2.902532, 8.707596, 0.0], [2.322026, 1.161013, 21.199068]], "positions": [[10.470463, 3.85029, 17.117507], [4.733212, 4.14713, 17.180271], [4.466425, 6.878221, 17.280688], [2.174614, 1.154605, 17.052337], [10.683952, 1.052938, 17.204238], [12.14325, 5.353857, 19.434671], [6.463165, 5.46435, 18.962706], [9.141915, 2.455841, 19.198041], [3.487223, 2.467894, 19.191223], [3.332309, 5.372501, 19.302092], [-0.295037, -0.135212, 0.112728], [8.352562, -0.158895, 0.086719], [8.309078, 2.728545, 0.126955], [4.883923, 3.919281, 21.216397], [2.598034, 5.602619, 0.066955], [1.094951, 1.335113, 2.14227], [9.79688, 1.253622, 2.119481], [9.76933, 4.22225, 2.034061], [4.00462, 4.199248, 2.119023], [6.895991, 1.272432, 2.085023], [2.621177, 2.804726, 4.211278], [2.455919, 5.699337, 4.039838], [11.286153, 5.571681, 4.052313], [8.245253, -0.212327, 4.289987], [8.335267, 2.774442, 4.068823], [4.683625, 7.558439, 14.646833], [9.808705, -0.129211, 14.819561], [9.271365, 3.975019, 14.626514], [11.7089, 2.298996, 14.87628], [5.262694, 3.351698, 14.619204], [9.650828, 1.93499, 12.68546], [3.191763, 3.142747, 12.681972], [11.354905, 4.250881, 12.652638], [4.91734, 5.437406, 12.633522], [13.076614, 6.630637, 12.634476], [11.62998, 2.241366, 10.582055], [5.250437, 3.410576, 10.587168], [4.675209, 7.484499, 10.608086], [9.911247, -0.065414, 10.589997], [9.334727, 3.981587, 10.618069], [4.977966, 5.477246, 8.595125], [1.525412, 0.778537, 8.528667], [9.599541, 1.993023, 8.51308], [3.227588, 3.076916, 8.567532], [11.35033, 4.280101, 8.54295], [9.894034, -0.056982, 6.560849], [9.434901, 4.016078, 6.349661], [2.98409, 5.063637, 6.581384], [5.284265, 3.500552, 6.605759], [4.591696, 7.432998, 6.447958], [5.251439, 1.435301, 16.828557], [11.109939, 6.718598, 17.320664], [7.944243, 0.741672, 17.124053], [7.452786, 3.497532, 16.819358], [8.67051, 5.947342, 16.662072], [6.323716, 2.476182, 19.186862], [9.314642, -0.433033, 19.296203], [6.275002, 8.310403, 19.176834], [9.288214, 5.318078, 19.270114], [6.190238, -0.530835, 18.938056], [5.415761, 2.779993, 0.033811], [5.44868, 5.659281, -0.010285], [2.57216, -0.179792, 0.011188], [10.629346, 6.876876, 21.252486], [5.412273, -0.157103, 0.021119], [6.862942, 4.246855, 2.124471], [6.876329, 7.071731, 2.12508], [3.959922, 1.309337, 2.042215], [6.887637, -1.591714, 2.105568], [4.044917, 7.073201, 2.078943], [8.420814, 5.701847, 4.199562], [5.352686, -0.114076, 4.056824], [5.482474, 2.664561, 4.074793], [5.345437, 5.588232, 4.305322], [2.530111, -0.128514, 4.095579], [7.568192, 1.704323, 14.59152], [6.838615, 5.674464, 14.67701], [3.52349, 1.110462, 14.602797], [8.868874, 8.095357, 14.73138], [11.027868, 6.226487, 14.650495], [6.724697, 7.744734, 12.642768], [9.010843, 6.038955, 12.639265], [5.545492, 1.355568, 12.59014], [7.884319, -0.368944, 12.636367], [7.276822, 3.720143, 12.59596], [5.838526, -0.660685, 10.579555], [11.070336, 6.306984, 10.593957], [7.598307, 1.676593, 10.602752], [6.996446, 5.739812, 10.588904], [3.510871, 1.083617, 10.611857], [7.888679, -0.333098, 8.595039], [7.335646, 3.685434, 8.537763], [6.696894, 7.798622, 8.521363], [9.038114, 5.978686, 8.574473], [5.551059, 1.381214, 8.549462], [7.002536, 5.75286, 6.566435], [3.636327, 1.118745, 6.360697], [5.892481, -0.734464, 6.596985], [11.08322, 6.394582, 6.591816], [7.496385, 1.637217, 6.439228], [6.821262, 7.808078, 16.517767]]}}], "run_times": ["r²SCAN equation of state in the DFT code (1 atoms): 14 s on 16 vCPUs (Intel Xeon).", "vibrations with the learned potential PET-OMat (108 atoms): 63 s on 16 vCPUs (Intel Xeon).", "search for sites, and vibrations, with the learned potential PET-OMat, 4 runs (88 to 108 atoms): 65 to 245 s each on 16 vCPUs (AMD EPYC, Intel Xeon).", "r²SCAN relaxation, 16 runs (88 to 108 atoms): 119 to 510 s each on 16 vCPUs (AMD EPYC, Intel Xeon).", "search for the boundary's structure with the learned potential PET-OMat, 3 runs (88 to 100 atoms): 48 to 56 s each on 16 vCPUs (Intel Xeon)."]}